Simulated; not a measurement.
{"material": "Pd in W at 400 K", "family": "solutes at the grain boundaries of liners, plugs and other chip metals", "design": {"metal": "W", "solute": "Pd", "kelvin": 400}, "subject": "A solute's segregation to high-angle grain boundaries of a metal", "method": "The DFT code: r²SCAN with PAW at 420 eV and Gaussian smearing of 0.2 eV, extrapolated to none, with spin where the host is Co, and a starting spin on solutes that may keep one. One solute lies in a crystal of 96 to 128 atoms, or at one of three high-angle boundaries in a periodic bicrystal of 80 to 112. The learned potential PET-OMat (or PET-MAD, for Ti, and for O and F in Co, Mo and W) picks up to four sites at each, and DFT relaxes them. The boundaries' widths, the harmonic vibrations and the thermal expansion come from such a potential. White and Coghlan's isotherm combines the sites. Each energy is corrected, from DFT's stress, for the strain that the cell would release if the grain could swell or the boundary widen. The boundary's stiffness is the potential's.", "check_against_measurements": {"summary": "No usable free energy of one solute was found measured in any of these metals, so the checks are on others. On fourteen pairs in Cu, Ni, Al, Pt and Nb, the change between two solutes was 0.28 eV off, against 0.46 for predicting no change, and on ten in Fe it was 0.55 against 0.35, mostly since P and S were 1.1 and 0.7 eV too strong, with nearly every large change in the right direction. The measured values were about 0.6 of ours, so the error grows with the strength. Four pairs in hcp metals were checked, which is too few for a verdict. Ca and Y in Mg (−0.37 and −0.25 eV) were near the −0.32 and −0.27 that we derived from single boundaries' profiles (Mouhib 2024, whose own value from the peak is about −0.16, and Robson 2016). Co and Cr in Zr were too strong by 1.2 and 0.5 eV, against tracer diffusion's −0.07 and 0 (Corvalán Moya 2007), and the cause is unchecked. In an as-grown Ru film, which needn't be at equilibrium, one impurity that segregates in our calculation wasn't enriched at the boundaries (Wang and co-workers). Nothing checks the deepest site or the added volume, and the clean boundaries' energies, which the reports print, failed a check against hot metals, by threefold in W and Mo.", "properties": {"free energy of segregation to the boundaries": {"bar": "unchecked", "least_change_taken_as_resolved": "0.7 eV"}}, "failed": {"a clean boundary's energy": "an error in a change of 0.60 in the logarithm, against a bar of 0.30 and 0.50 for predicting no change"}}, "limits": "Three ordered boundaries stand for a polycrystal's. The sites fill independently, so solutes neither attract nor repel one another, beyond their own images 5 to 10 Å away. Whether the solute would dissolve or precipitate isn't tested. A site is set aside if the boundary rebuilds around it and stays so without the solute. In the small cell one grain can slide about 1 Å towards a solute. Such sites are kept, and their number is rough. A solute with no preference comes out near −0.05 eV, since the sites that are counted can make several monolayers. The boundaries in Ti, hcp Co and Au include twins or other boundaries of low energy, since some that are more general rebuild in the potential. r²SCAN in the DFT code gives hcp Co a fault of −75 mJ/m², against a measured 27 (Korner 1983), and magnetises Pd, which is held nonmagnetic here. The causes are unchecked. A solute with spin starts from one state in each cell, and no lower one is sought. In test cells of non-magnetic metals, of which only Cu's had a grain boundary, other starts lowered none by more than 0.13 eV, except Co in Au (0.7 eV). At the twist boundaries of Ti and hcp Co, the k-mesh lacks some of the cell's symmetry along its long axis, which the DFT code may warn of. The effect wasn't measured.", "values": [{"property": "volume that one dissolved atom adds", "value": -0.604, "unit": "Å³"}, {"property": "free energy of segregation to the boundaries", "value": -1.419, "unit": "eV"}, {"property": "segregation energy at the deepest site that was calculated", "value": -1.925, "unit": "eV"}], "free_energy_of_segregation_eV_by_kelvin": {"400": -1.419, "500": -1.411, "600": -1.405, "700": -1.394, "800": -1.378, "900": -1.359}, "report": "W is bcc here, with a = 3.169 Å and a bulk modulus of 320 GPa.\nIn the grain, Pd (in place of one W, 14 neighbours at 2.77–3.13 Å and the next at 4.48) changes the volume by -0.60 Å³, or -4% of one W atom's. The learned potential PET-OMat relaxed that cell, and r²SCAN relaxed it further.\nThe energy to move one Pd from the grain to each site, without vibrations, so that a negative one attracts it. The learned potential PET-OMat picked and first relaxed these sites, and r²SCAN in the DFT code relaxed them further wherever its forces asked for that. A site's number names a place in that clean boundary, and is the same for every solute in this metal. Its count can take in other sites that are nearly alike.\n  Σ3(111) tilt, clean 2.58 J/m² at 0 K:\n    -1.40 eV, counted as 5.7 sites/nm² (in place of one W, 0.0 Å from site 3, 14 neighbours at 2.89–3.24 Å and the next at 4.48)\n    -1.39 eV, counted as 11.5 sites/nm² (in place of one W, 0.1 Å from site 1, with like sites only 2.49 Å apart, 11 neighbours at 2.50–2.96 Å and the next at 4.19)\n    -1.06 eV, counted as 5.7 sites/nm² (interstitial, 11 neighbours at 2.37–2.89 Å and the next at 3.96)\n    -1.05 eV, counted as 11.5 sites/nm² (in place of one W, 0.4 Å from site 2, 3 neighbours at 2.64 Å and the next at 2.90)\n  Σ5(310) tilt, clean 2.38 J/m² at 0 K:\n    -1.10 eV, counted as 12.6 sites/nm² (in place of one W, 0.1 Å from site 1, with like sites only 2.57 Å apart, 12 neighbours at 2.55–3.26 Å and the next at 3.61)\n    -0.89 eV, counted as 6.3 sites/nm² (in place of one W, 0.3 Å from site 2, 14 neighbours at 2.64–3.44 Å and the next at 4.08)\n    -0.76 eV, counted as 12.6 sites/nm² (in place of one W, 0.1 Å from site 3, 13 neighbours at 2.67–3.26 Å and the next at 4.13)\n  Σ5(210) tilt, clean 2.93 J/m² at 0 K:\n    -1.93 eV, counted as 4.5 sites/nm² (in place of one W, 0.1 Å from site 4, 12 neighbours at 2.54–3.20 Å and the next at 4.06)\n    -1.90 eV, counted as 4.5 sites/nm² (in place of one W, 0.0 Å from site 1, 12 neighbours at 2.54–3.30 Å and the next at 4.00)\n    -1.56 eV, counted as 4.5 sites/nm² (in place of one W, 0.3 Å from site 10, with like sites only 2.83 Å apart, 14 neighbours at 2.72–3.42 Å and the next at 4.25)\n    Sites set aside, since the metal stayed rebuilt in the potential once the solute was gone: 3.\nTo the three boundaries together, at 400 K and a quarter of a monolayer, the free energy of segregation is -1.42 eV. It would be -1.54 without the vibrations and thermal expansion, which are the learned potential's, on the structures that it relaxed.", "cells": [{"cell": "clean grain", "k_mesh": [6, 6, 6], "energy_eV": -1330853.9643856292, "stress_GPa": [[0.0317, 0.0, -0.0], [0.0, 0.0317, 0.0], [-0.0, 0.0, 0.0317]], "total_site_moment_bohr_magnetons": 0.0, "start_made_by": "the ideal lattice", "start_angstrom": {"symbols": ["W", "W", "W", "W", "W", "W", "W", "W", "W", "W", "W", "W", "W", "W", "W", "W", "W", "W", "W", "W", "W", "W", "W", "W", "W", "W", "W", "W", "W", "W", "W", "W", "W", "W", "W", "W", "W", "W", "W", "W", "W", "W", "W", "W", "W", "W", "W", "W", "W", "W", "W", "W", "W", "W", "W", "W", "W", "W", "W", "W", "W", "W", "W", "W", "W", "W", "W", "W", "W", "W", "W", "W", "W", "W", "W", "W", "W", "W", "W", "W", "W", "W", "W", "W", "W", "W", "W", "W", "W", "W", "W", "W", "W", "W", "W", "W", "W", "W", "W", "W", "W", "W", "W", "W", "W", "W", "W", "W", "W", "W", "W", "W", "W", "W", "W", "W", "W", "W", "W", "W", "W", "W", "W", "W", "W", "W", "W", "W"], "cell": [[12.6752, 0.0, 0.0], [0.0, 12.6752, 0.0], [0.0, 0.0, 12.6752]], "positions": [[0.0, 0.0, 0.0], [1.5844, 1.5844, 1.5844], [0.0, 0.0, 3.1688], [1.5844, 1.5844, 4.7532], [0.0, 0.0, 6.3376], [1.5844, 1.5844, 7.922], [0.0, 0.0, 9.5064], [1.5844, 1.5844, 11.0908], [0.0, 3.1688, 0.0], [1.5844, 4.7532, 1.5844], [0.0, 3.1688, 3.1688], [1.5844, 4.7532, 4.7532], [0.0, 3.1688, 6.3376], [1.5844, 4.7532, 7.922], [0.0, 3.1688, 9.5064], [1.5844, 4.7532, 11.0908], [0.0, 6.3376, 0.0], [1.5844, 7.922, 1.5844], [0.0, 6.3376, 3.1688], [1.5844, 7.922, 4.7532], [0.0, 6.3376, 6.3376], [1.5844, 7.922, 7.922], [0.0, 6.3376, 9.5064], [1.5844, 7.922, 11.0908], [0.0, 9.5064, 0.0], [1.5844, 11.0908, 1.5844], [0.0, 9.5064, 3.1688], [1.5844, 11.0908, 4.7532], [0.0, 9.5064, 6.3376], [1.5844, 11.0908, 7.922], [0.0, 9.5064, 9.5064], [1.5844, 11.0908, 11.0908], [3.1688, 0.0, 0.0], [4.7532, 1.5844, 1.5844], [3.1688, 0.0, 3.1688], [4.7532, 1.5844, 4.7532], [3.1688, 0.0, 6.3376], [4.7532, 1.5844, 7.922], [3.1688, 0.0, 9.5064], [4.7532, 1.5844, 11.0908], [3.1688, 3.1688, 0.0], [4.7532, 4.7532, 1.5844], [3.1688, 3.1688, 3.1688], [4.7532, 4.7532, 4.7532], [3.1688, 3.1688, 6.3376], [4.7532, 4.7532, 7.922], [3.1688, 3.1688, 9.5064], [4.7532, 4.7532, 11.0908], [3.1688, 6.3376, 0.0], [4.7532, 7.922, 1.5844], [3.1688, 6.3376, 3.1688], [4.7532, 7.922, 4.7532], [3.1688, 6.3376, 6.3376], [4.7532, 7.922, 7.922], [3.1688, 6.3376, 9.5064], [4.7532, 7.922, 11.0908], [3.1688, 9.5064, 0.0], [4.7532, 11.0908, 1.5844], [3.1688, 9.5064, 3.1688], [4.7532, 11.0908, 4.7532], [3.1688, 9.5064, 6.3376], [4.7532, 11.0908, 7.922], [3.1688, 9.5064, 9.5064], [4.7532, 11.0908, 11.0908], [6.3376, 0.0, 0.0], [7.922, 1.5844, 1.5844], [6.3376, 0.0, 3.1688], [7.922, 1.5844, 4.7532], [6.3376, 0.0, 6.3376], [7.922, 1.5844, 7.922], [6.3376, 0.0, 9.5064], [7.922, 1.5844, 11.0908], [6.3376, 3.1688, 0.0], [7.922, 4.7532, 1.5844], [6.3376, 3.1688, 3.1688], [7.922, 4.7532, 4.7532], [6.3376, 3.1688, 6.3376], [7.922, 4.7532, 7.922], [6.3376, 3.1688, 9.5064], [7.922, 4.7532, 11.0908], [6.3376, 6.3376, 0.0], [7.922, 7.922, 1.5844], [6.3376, 6.3376, 3.1688], [7.922, 7.922, 4.7532], [6.3376, 6.3376, 6.3376], [7.922, 7.922, 7.922], [6.3376, 6.3376, 9.5064], [7.922, 7.922, 11.0908], [6.3376, 9.5064, 0.0], [7.922, 11.0908, 1.5844], [6.3376, 9.5064, 3.1688], [7.922, 11.0908, 4.7532], [6.3376, 9.5064, 6.3376], [7.922, 11.0908, 7.922], [6.3376, 9.5064, 9.5064], [7.922, 11.0908, 11.0908], [9.5064, 0.0, 0.0], [11.0908, 1.5844, 1.5844], [9.5064, 0.0, 3.1688], [11.0908, 1.5844, 4.7532], [9.5064, 0.0, 6.3376], [11.0908, 1.5844, 7.922], [9.5064, 0.0, 9.5064], [11.0908, 1.5844, 11.0908], [9.5064, 3.1688, 0.0], [11.0908, 4.7532, 1.5844], [9.5064, 3.1688, 3.1688], [11.0908, 4.7532, 4.7532], [9.5064, 3.1688, 6.3376], [11.0908, 4.7532, 7.922], [9.5064, 3.1688, 9.5064], [11.0908, 4.7532, 11.0908], [9.5064, 6.3376, 0.0], [11.0908, 7.922, 1.5844], [9.5064, 6.3376, 3.1688], [11.0908, 7.922, 4.7532], [9.5064, 6.3376, 6.3376], [11.0908, 7.922, 7.922], [9.5064, 6.3376, 9.5064], [11.0908, 7.922, 11.0908], [9.5064, 9.5064, 0.0], [11.0908, 11.0908, 1.5844], [9.5064, 9.5064, 3.1688], [11.0908, 11.0908, 4.7532], [9.5064, 9.5064, 6.3376], [11.0908, 11.0908, 7.922], [9.5064, 9.5064, 9.5064], [11.0908, 11.0908, 11.0908]]}, "relaxed_by_dft_angstrom": {"symbols": ["W", "W", "W", "W", "W", "W", "W", "W", "W", "W", "W", "W", "W", "W", "W", "W", "W", "W", "W", "W", "W", "W", "W", "W", "W", "W", "W", "W", "W", "W", "W", "W", "W", "W", "W", "W", "W", "W", "W", "W", "W", "W", "W", "W", "W", "W", "W", "W", "W", "W", "W", "W", "W", "W", "W", "W", "W", "W", "W", "W", "W", "W", "W", "W", "W", "W", "W", "W", "W", "W", "W", "W", "W", "W", "W", "W", "W", "W", "W", "W", "W", "W", "W", "W", "W", "W", "W", "W", "W", "W", "W", "W", "W", "W", "W", "W", "W", "W", "W", "W", "W", "W", "W", "W", "W", "W", "W", "W", "W", "W", "W", "W", "W", "W", "W", "W", "W", "W", "W", "W", "W", "W", "W", "W", "W", "W", "W", "W"], "cell": [[12.6752, 0.0, 0.0], [0.0, 12.6752, 0.0], [0.0, 0.0, 12.6752]], "positions": [[-0.0, -0.0, -0.0], [1.5844, 1.5844, 1.5844], [-0.0, -0.0, 3.1688], [1.5844, 1.5844, 4.7532], [-0.0, -0.0, 6.3376], [1.5844, 1.5844, 7.922], [-0.0, -0.0, 9.5064], [1.5844, 1.5844, 11.0908], [-0.0, 3.1688, -0.0], [1.5844, 4.7532, 1.5844], [-0.0, 3.1688, 3.1688], [1.5844, 4.7532, 4.7532], [-0.0, 3.1688, 6.3376], [1.5844, 4.7532, 7.922], [-0.0, 3.1688, 9.5064], [1.5844, 4.7532, 11.0908], [-0.0, 6.3376, -0.0], [1.5844, 7.922, 1.5844], [-0.0, 6.3376, 3.1688], [1.5844, 7.922, 4.7532], [-0.0, 6.3376, 6.3376], [1.5844, 7.922, 7.922], [-0.0, 6.3376, 9.5064], [1.5844, 7.922, 11.0908], [-0.0, 9.5064, -0.0], [1.5844, 11.0908, 1.5844], [-0.0, 9.5064, 3.1688], [1.5844, 11.0908, 4.7532], [-0.0, 9.5064, 6.3376], [1.5844, 11.0908, 7.922], [-0.0, 9.5064, 9.5064], [1.5844, 11.0908, 11.0908], [3.1688, -0.0, -0.0], [4.7532, 1.5844, 1.5844], [3.1688, -0.0, 3.1688], [4.7532, 1.5844, 4.7532], [3.1688, -0.0, 6.3376], [4.7532, 1.5844, 7.922], [3.1688, -0.0, 9.5064], [4.7532, 1.5844, 11.0908], [3.1688, 3.1688, -0.0], [4.7532, 4.7532, 1.5844], [3.1688, 3.1688, 3.1688], [4.7532, 4.7532, 4.7532], [3.1688, 3.1688, 6.3376], [4.7532, 4.7532, 7.922], [3.1688, 3.1688, 9.5064], [4.7532, 4.7532, 11.0908], [3.1688, 6.3376, -0.0], [4.7532, 7.922, 1.5844], [3.1688, 6.3376, 3.1688], [4.7532, 7.922, 4.7532], [3.1688, 6.3376, 6.3376], [4.7532, 7.922, 7.922], [3.1688, 6.3376, 9.5064], [4.7532, 7.922, 11.0908], [3.1688, 9.5064, -0.0], [4.7532, 11.0908, 1.5844], [3.1688, 9.5064, 3.1688], [4.7532, 11.0908, 4.7532], [3.1688, 9.5064, 6.3376], [4.7532, 11.0908, 7.922], [3.1688, 9.5064, 9.5064], [4.7532, 11.0908, 11.0908], [6.3376, -0.0, -0.0], [7.922, 1.5844, 1.5844], [6.3376, -0.0, 3.1688], [7.922, 1.5844, 4.7532], [6.3376, -0.0, 6.3376], [7.922, 1.5844, 7.922], [6.3376, -0.0, 9.5064], [7.922, 1.5844, 11.0908], [6.3376, 3.1688, -0.0], [7.922, 4.7532, 1.5844], [6.3376, 3.1688, 3.1688], [7.922, 4.7532, 4.7532], [6.3376, 3.1688, 6.3376], [7.922, 4.7532, 7.922], [6.3376, 3.1688, 9.5064], [7.922, 4.7532, 11.0908], [6.3376, 6.3376, -0.0], [7.922, 7.922, 1.5844], [6.3376, 6.3376, 3.1688], [7.922, 7.922, 4.7532], [6.3376, 6.3376, 6.3376], [7.922, 7.922, 7.922], [6.3376, 6.3376, 9.5064], [7.922, 7.922, 11.0908], [6.3376, 9.5064, -0.0], [7.922, 11.0908, 1.5844], [6.3376, 9.5064, 3.1688], [7.922, 11.0908, 4.7532], [6.3376, 9.5064, 6.3376], [7.922, 11.0908, 7.922], [6.3376, 9.5064, 9.5064], [7.922, 11.0908, 11.0908], [9.5064, -0.0, -0.0], [11.0908, 1.5844, 1.5844], [9.5064, -0.0, 3.1688], [11.0908, 1.5844, 4.7532], [9.5064, -0.0, 6.3376], [11.0908, 1.5844, 7.922], [9.5064, -0.0, 9.5064], [11.0908, 1.5844, 11.0908], [9.5064, 3.1688, -0.0], [11.0908, 4.7532, 1.5844], [9.5064, 3.1688, 3.1688], [11.0908, 4.7532, 4.7532], [9.5064, 3.1688, 6.3376], [11.0908, 4.7532, 7.922], [9.5064, 3.1688, 9.5064], [11.0908, 4.7532, 11.0908], [9.5064, 6.3376, -0.0], [11.0908, 7.922, 1.5844], [9.5064, 6.3376, 3.1688], [11.0908, 7.922, 4.7532], [9.5064, 6.3376, 6.3376], [11.0908, 7.922, 7.922], [9.5064, 6.3376, 9.5064], [11.0908, 7.922, 11.0908], [9.5064, 9.5064, -0.0], [11.0908, 11.0908, 1.5844], [9.5064, 9.5064, 3.1688], [11.0908, 11.0908, 4.7532], [9.5064, 9.5064, 6.3376], [11.0908, 11.0908, 7.922], [9.5064, 9.5064, 9.5064], [11.0908, 11.0908, 11.0908]]}}, {"cell": "grain with one Pd", "site": "in place of one W, 14 neighbours at 2.77–3.13 Å and the next at 4.48", "energy_from_the_grain_eV": 0.0, "k_mesh": [6, 6, 6], "energy_eV": -1327440.9677323073, "stress_GPa": [[0.1266, 0.0, 0.0], [0.0, 0.1266, -0.0], [0.0, -0.0, 0.1266]], "total_site_moment_bohr_magnetons": 0.0, "start_made_by": "relaxation in the learned potential PET-OMat", "start_angstrom": {"symbols": ["Pd", "W", "W", "W", "W", "W", "W", "W", "W", "W", "W", "W", "W", "W", "W", "W", "W", "W", "W", "W", "W", "W", "W", "W", "W", "W", "W", "W", "W", "W", "W", "W", "W", "W", "W", "W", "W", "W", "W", "W", "W", "W", "W", "W", "W", "W", "W", "W", "W", "W", "W", "W", "W", "W", "W", "W", "W", "W", "W", "W", "W", "W", "W", "W", "W", "W", "W", "W", "W", "W", "W", "W", "W", "W", "W", "W", "W", "W", "W", "W", "W", "W", "W", "W", "W", "W", "W", "W", "W", "W", "W", "W", "W", "W", "W", "W", "W", "W", "W", "W", "W", "W", "W", "W", "W", "W", "W", "W", "W", "W", "W", "W", "W", "W", "W", "W", "W", "W", "W", "W", "W", "W", "W", "W", "W", "W", "W", "W"], "cell": [[12.6752, 0.0, 0.0], [0.0, 12.6752, 0.0], [0.0, 0.0, 12.6752]], "positions": [[0.000457, 0.001355, 0.004553], [1.605014, 1.605913, 1.60911], [0.000457, 0.001355, 3.141879], [1.583546, 1.584445, 4.758358], [0.000457, 0.001355, 6.342153], [1.583546, 1.584445, 7.925948], [0.000457, 0.001355, 9.542427], [1.605014, 1.605913, 11.075196], [0.000457, 3.138681, 0.004553], [1.583546, 4.75516, 1.587642], [0.000457, 3.169017, 3.172215], [1.58392, 4.753839, 4.757036], [0.000457, 3.167544, 6.342153], [1.58392, 4.753839, 7.927269], [0.000457, 3.169017, 9.512091], [1.583546, 4.75516, 11.096664], [0.000457, 6.338955, 0.004553], [1.583546, 7.922751, 1.587642], [0.000457, 6.338955, 3.170741], [1.58392, 7.924072, 4.757036], [0.000457, 6.338955, 6.342153], [1.58392, 7.924072, 7.927269], [0.000457, 6.338955, 9.513565], [1.583546, 7.922751, 11.096664], [0.000457, 9.53923, 0.004553], [1.605014, 11.071998, 1.60911], [0.000457, 9.508894, 3.172215], [1.583546, 11.093466, 4.758358], [0.000457, 9.510367, 6.342153], [1.583546, 11.093466, 7.925948], [0.000457, 9.508894, 9.512091], [1.605014, 11.071998, 11.075196], [3.137783, 0.001355, 0.004553], [4.754262, 1.584445, 1.587642], [3.168119, 0.001355, 3.172215], [4.752941, 1.584818, 4.757036], [3.166646, 0.001355, 6.342153], [4.752941, 1.584818, 7.927269], [3.168119, 0.001355, 9.512091], [4.754262, 1.584445, 11.096664], [3.168119, 3.169017, 0.004553], [4.752941, 4.753839, 1.588015], [3.174154, 3.175052, 3.17825], [4.753575, 4.754473, 4.75767], [3.168626, 3.169524, 6.342153], [4.753575, 4.754473, 7.926635], [3.174154, 3.175052, 9.506056], [4.752941, 4.753839, 11.09629], [3.166646, 6.338955, 0.004553], [4.752941, 7.924072, 1.588015], [3.168626, 6.338955, 3.172722], [4.753575, 7.923438, 4.75767], [3.17022, 6.338955, 6.342153], [4.753575, 7.923438, 7.926635], [3.168626, 6.338955, 9.511584], [4.752941, 7.924072, 11.09629], [3.168119, 9.508894, 0.004553], [4.754262, 11.093466, 1.587642], [3.174154, 9.502859, 3.17825], [4.752941, 11.093093, 4.757036], [3.168626, 9.508387, 6.342153], [4.752941, 11.093093, 7.927269], [3.174154, 9.502859, 9.506056], [4.754262, 11.093466, 11.096664], [6.338057, 0.001355, 0.004553], [7.921852, 1.584445, 1.587642], [6.338057, 0.001355, 3.170741], [7.923174, 1.584818, 4.757036], [6.338057, 0.001355, 6.342153], [7.923174, 1.584818, 7.927269], [6.338057, 0.001355, 9.513565], [7.921852, 1.584445, 11.096664], [6.338057, 3.167544, 0.004553], [7.923174, 4.753839, 1.588015], [6.338057, 3.169524, 3.172722], [7.92254, 4.754473, 4.75767], [6.338057, 3.171118, 6.342153], [7.92254, 4.754473, 7.926635], [6.338057, 3.169524, 9.511584], [7.923174, 4.753839, 11.09629], [6.338057, 6.338955, 0.004553], [7.923174, 7.924072, 1.588015], [6.338057, 6.338955, 3.174316], [7.92254, 7.923438, 4.75767], [6.338057, 6.338955, 6.342153], [7.92254, 7.923438, 7.926635], [6.338057, 6.338955, 9.50999], [7.923174, 7.924072, 11.09629], [6.338057, 9.510367, 0.004553], [7.921852, 11.093466, 1.587642], [6.338057, 9.508387, 3.172722], [7.923174, 11.093093, 4.757036], [6.338057, 9.506793, 6.342153], [7.923174, 11.093093, 7.927269], [6.338057, 9.508387, 9.511584], [7.921852, 11.093466, 11.096664], [9.538331, 0.001355, 0.004553], [11.0711, 1.605913, 1.60911], [9.507995, 0.001355, 3.172215], [11.092568, 1.584445, 4.758358], [9.509469, 0.001355, 6.342153], [11.092568, 1.584445, 7.925948], [9.507995, 0.001355, 9.512091], [11.0711, 1.605913, 11.075196], [9.507995, 3.169017, 0.004553], [11.092568, 4.75516, 1.587642], [9.50196, 3.175052, 3.17825], [11.092195, 4.753839, 4.757036], [9.507488, 3.169524, 6.342153], [11.092195, 4.753839, 7.927269], [9.50196, 3.175052, 9.506056], [11.092568, 4.75516, 11.096664], [9.509469, 6.338955, 0.004553], [11.092568, 7.922751, 1.587642], [9.507488, 6.338955, 3.172722], [11.092195, 7.924072, 4.757036], [9.505894, 6.338955, 6.342153], [11.092195, 7.924072, 7.927269], [9.507488, 6.338955, 9.511584], [11.092568, 7.922751, 11.096664], [9.507995, 9.508894, 0.004553], [11.0711, 11.071998, 1.60911], [9.50196, 9.502859, 3.17825], [11.092568, 11.093466, 4.758358], [9.507488, 9.508387, 6.342153], [11.092568, 11.093466, 7.925948], [9.50196, 9.502859, 9.506056], [11.0711, 11.071998, 11.075196]]}, "relaxed_by_dft_angstrom": {"symbols": ["Pd", "W", "W", "W", "W", "W", "W", "W", "W", "W", "W", "W", "W", "W", "W", "W", "W", "W", "W", "W", "W", "W", "W", "W", "W", "W", "W", "W", "W", "W", "W", "W", "W", "W", "W", "W", "W", "W", "W", "W", "W", "W", "W", "W", "W", "W", "W", "W", "W", "W", "W", "W", "W", "W", "W", "W", "W", "W", "W", "W", "W", "W", "W", "W", "W", "W", "W", "W", "W", "W", "W", "W", "W", "W", "W", "W", "W", "W", "W", "W", "W", "W", "W", "W", "W", "W", "W", "W", "W", "W", "W", "W", "W", "W", "W", "W", "W", "W", "W", "W", "W", "W", "W", "W", "W", "W", "W", "W", "W", "W", "W", "W", "W", "W", "W", "W", "W", "W", "W", "W", "W", "W", "W", "W", "W", "W", "W", "W"], "cell": [[12.6752, 0.0, 0.0], [0.0, 12.6752, 0.0], [0.0, 0.0, 12.6752]], "positions": [[0.000457, 0.001355, 0.004553], [1.602602, 1.6035, 1.606698], [0.000457, 0.001355, 3.136504], [1.58439, 1.585288, 4.76062], [0.000457, 0.001355, 6.342153], [1.58439, 1.585288, 7.923686], [0.000457, 0.001355, 9.547802], [1.602602, 1.6035, 11.077608], [0.000457, 3.133306, 0.004553], [1.58439, 4.757423, 1.588485], [0.000457, 3.170255, 3.173452], [1.583503, 4.754759, 4.757957], [0.000457, 3.16912, 6.342153], [1.583503, 4.754759, 7.926349], [0.000457, 3.170255, 9.510853], [1.58439, 4.757423, 11.09582], [0.000457, 6.338955, 0.004553], [1.58439, 7.920488, 1.588485], [0.000457, 6.338955, 3.172318], [1.583503, 7.923152, 4.757957], [0.000457, 6.338955, 6.342153], [1.583503, 7.923152, 7.926349], [0.000457, 6.338955, 9.511988], [1.58439, 7.920488, 11.09582], [0.000457, 9.544604, 0.004553], [1.602602, 11.074411, 1.606698], [0.000457, 9.507656, 3.173452], [1.58439, 11.092623, 4.76062], [0.000457, 9.50879, 6.342153], [1.58439, 11.092623, 7.923686], [0.000457, 9.507656, 9.510853], [1.602602, 11.074411, 11.077608], [3.132408, 0.001355, 0.004553], [4.756525, 1.585288, 1.588485], [3.169357, 0.001355, 3.173452], [4.753861, 1.584402, 4.757957], [3.168222, 0.001355, 6.342153], [4.753861, 1.584402, 7.926349], [3.169357, 0.001355, 9.510853], [4.756525, 1.585288, 11.09582], [3.169357, 3.170255, 0.004553], [4.753861, 4.754759, 1.587599], [3.173299, 3.174197, 3.177394], [4.752953, 4.753851, 4.757049], [3.168942, 3.16984, 6.342153], [4.752953, 4.753851, 7.927257], [3.173299, 3.174197, 9.506911], [4.753861, 4.754759, 11.096707], [3.168222, 6.338955, 0.004553], [4.753861, 7.923152, 1.587599], [3.168942, 6.338955, 3.173038], [4.752953, 7.92406, 4.757049], [3.169991, 6.338955, 6.342153], [4.752953, 7.92406, 7.927257], [3.168942, 6.338955, 9.511268], [4.753861, 7.923152, 11.096707], [3.169357, 9.507656, 0.004553], [4.756525, 11.092623, 1.588485], [3.173299, 9.503714, 3.177394], [4.753861, 11.093509, 4.757957], [3.168942, 9.508071, 6.342153], [4.753861, 11.093509, 7.926349], [3.173299, 9.503714, 9.506911], [4.756525, 11.092623, 11.09582], [6.338057, 0.001355, 0.004553], [7.91959, 1.585288, 1.588485], [6.338057, 0.001355, 3.172318], [7.922253, 1.584402, 4.757957], [6.338057, 0.001355, 6.342153], [7.922253, 1.584402, 7.926349], [6.338057, 0.001355, 9.511988], [7.91959, 1.585288, 11.09582], [6.338057, 3.16912, 0.004553], [7.922253, 4.754759, 1.587599], [6.338057, 3.16984, 3.173038], [7.923161, 4.753851, 4.757049], [6.338057, 3.170889, 6.342153], [7.923161, 4.753851, 7.927257], [6.338057, 3.16984, 9.511268], [7.922253, 4.754759, 11.096707], [6.338057, 6.338955, 0.004553], [7.922253, 7.923152, 1.587599], [6.338057, 6.338955, 3.174087], [7.923161, 7.92406, 4.757049], [6.338057, 6.338955, 6.342153], [7.923161, 7.92406, 7.927257], [6.338057, 6.338955, 9.510219], [7.922253, 7.923152, 11.096707], [6.338057, 9.50879, 0.004553], [7.91959, 11.092623, 1.588485], [6.338057, 9.508071, 3.173038], [7.922253, 11.093509, 4.757957], [6.338057, 9.507022, 6.342153], [7.922253, 11.093509, 7.926349], [6.338057, 9.508071, 9.511268], [7.91959, 11.092623, 11.09582], [9.543706, 0.001355, 0.004553], [11.073512, 1.6035, 1.606698], [9.506758, 0.001355, 3.173452], [11.091725, 1.585288, 4.76062], [9.507892, 0.001355, 6.342153], [11.091725, 1.585288, 7.923686], [9.506758, 0.001355, 9.510853], [11.073512, 1.6035, 11.077608], [9.506758, 3.170255, 0.004553], [11.091725, 4.757423, 1.588485], [9.502816, 3.174197, 3.177394], [11.092611, 4.754759, 4.757957], [9.507172, 3.16984, 6.342153], [11.092611, 4.754759, 7.926349], [9.502816, 3.174197, 9.506911], [11.091725, 4.757423, 11.09582], [9.507892, 6.338955, 0.004553], [11.091725, 7.920488, 1.588485], [9.507172, 6.338955, 3.173038], [11.092611, 7.923152, 4.757957], [9.506123, 6.338955, 6.342153], [11.092611, 7.923152, 7.926349], [9.507172, 6.338955, 9.511268], [11.091725, 7.920488, 11.09582], [9.506758, 9.507656, 0.004553], [11.073512, 11.074411, 1.606698], [9.502816, 9.503714, 3.177394], [11.091725, 11.092623, 4.76062], [9.507172, 9.508071, 6.342153], [11.091725, 11.092623, 7.923686], [9.502816, 9.503714, 9.506911], [11.073512, 11.074411, 11.077608]]}}, {"cell": "clean Σ3(111) tilt boundary", "k_mesh": [5, 5, 2], "energy_eV": -998118.0298213629, "stress_GPa": [[3.2011, 0.0045, -0.0], [0.0045, 3.2063, 0.0], [-0.0, 0.0, 0.6049]], "total_site_moment_bohr_magnetons": 0.0, "start_made_by": "relaxation in the learned potential PET-OMat", "start_angstrom": {"symbols": ["W", "W", "W", "W", "W", "W", "W", "W", "W", "W", "W", "W", "W", "W", "W", "W", "W", "W", "W", "W", "W", "W", "W", "W", "W", "W", "W", "W", "W", "W", "W", "W", "W", "W", "W", "W", "W", "W", "W", "W", "W", "W", "W", "W", "W", "W", "W", "W", "W", "W", "W", "W", "W", "W", "W", "W", "W", "W", "W", "W", "W", "W", "W", "W", "W", "W", "W", "W", "W", "W", "W", "W", "W", "W", "W", "W", "W", "W", "W", "W", "W", "W", "W", "W", "W", "W", "W", "W", "W", "W", "W", "W", "W", "W", "W", "W"], "cell": [[8.96272, -0.0, -0.0], [4.48136, 7.761943, -0.0], [-2.24068, 1.293657, 22.683283]], "positions": [[3.373783, 1.951391, 17.48035], [5.614534, 3.245007, 18.725477], [7.855053, 4.538757, 19.48855], [3.374066, 1.951228, 20.377689], [5.614447, 3.245057, 21.345914], [7.854928, 4.538829, 22.229298], [1.132801, 0.657908, 0.478503], [3.373283, 1.95168, 1.361887], [5.613664, 3.245509, 2.330112], [1.132676, 0.65798, 3.219251], [3.373195, 1.95173, 3.982324], [5.613946, 3.245346, 5.227451], [5.614208, 3.245195, 16.236951], [3.373164, 4.539063, 15.473301], [3.37325, 1.951699, 14.583852], [5.613972, 3.245331, 13.614098], [3.37338, 4.538938, 12.741907], [3.373524, 1.95154, 11.819066], [5.614205, 3.245197, 10.888735], [1.132989, 0.657799, 9.965894], [3.373757, 1.951406, 9.093703], [5.614479, 3.245039, 8.123949], [1.133206, 0.657674, 7.2345], [3.373521, 1.951542, 6.47085], [5.614463, 5.832362, 17.48035], [7.855214, 7.125979, 18.725477], [10.095733, 8.419729, 19.48855], [5.614745, 5.832199, 20.377689], [7.855127, 7.126029, 21.345914], [10.095608, 8.419801, 22.229298], [3.373481, 4.538879, 0.478503], [5.613963, 5.832651, 1.361887], [7.854344, 7.126481, 2.330112], [3.373356, 4.538952, 3.219251], [5.613875, 5.832702, 3.982324], [7.854626, 7.126318, 5.227451], [7.854888, 7.126167, 16.236951], [5.613844, 8.420034, 15.473301], [5.61393, 5.83267, 14.583852], [7.854652, 7.126303, 13.614098], [5.61406, 8.419909, 12.741907], [5.614204, 5.832512, 11.819066], [7.854885, 7.126169, 10.888735], [3.373669, 4.538771, 9.965894], [5.614437, 5.832377, 9.093703], [7.855159, 7.12601, 8.123949], [3.373886, 4.538646, 7.2345], [5.614201, 5.832514, 6.47085], [-1.107577, 1.951391, 17.48035], [1.133174, 3.245007, 18.725477], [3.373693, 4.538757, 19.48855], [-1.107294, 1.951228, 20.377689], [1.133087, 3.245057, 21.345914], [3.373568, 4.538829, 22.229298], [5.614161, 0.657908, 0.478503], [7.854642, 1.95168, 1.361887], [10.095024, 3.245509, 2.330112], [5.614036, 0.65798, 3.219251], [7.854555, 1.95173, 3.982324], [10.095306, 3.245346, 5.227451], [1.132848, 3.245195, 16.236951], [7.854524, 4.539063, 15.473301], [7.85461, 1.951699, 14.583852], [1.132612, 3.245331, 13.614098], [7.85474, 4.538938, 12.741907], [7.854884, 1.95154, 11.819066], [1.132845, 3.245197, 10.888735], [5.614349, 0.657799, 9.965894], [7.855117, 1.951406, 9.093703], [1.133119, 3.245039, 8.123949], [5.614566, 0.657674, 7.2345], [7.854881, 1.951542, 6.47085], [1.133103, 5.832362, 17.48035], [3.373854, 7.125979, 18.725477], [5.614373, 8.419729, 19.48855], [1.133386, 5.832199, 20.377689], [3.373767, 7.126029, 21.345914], [5.614248, 8.419801, 22.229298], [7.854841, 4.538879, 0.478503], [10.095322, 5.832651, 1.361887], [12.335704, 7.126481, 2.330112], [7.854716, 4.538952, 3.219251], [10.095235, 5.832702, 3.982324], [12.335986, 7.126318, 5.227451], [3.373528, 7.126167, 16.236951], [10.095204, 8.420034, 15.473301], [10.09529, 5.83267, 14.583852], [3.373292, 7.126303, 13.614098], [10.09542, 8.419909, 12.741907], [10.095564, 5.832512, 11.819066], [3.373525, 7.126169, 10.888735], [7.855029, 4.538771, 9.965894], [10.095797, 5.832377, 9.093703], [3.373799, 7.12601, 8.123949], [7.855245, 4.538646, 7.2345], [10.095561, 5.832514, 6.47085]]}, "relaxed_by_dft_angstrom": {"symbols": ["W", "W", "W", "W", "W", "W", "W", "W", "W", "W", "W", "W", "W", "W", "W", "W", "W", "W", "W", "W", "W", "W", "W", "W", "W", "W", "W", "W", "W", "W", "W", "W", "W", "W", "W", "W", "W", "W", "W", "W", "W", "W", "W", "W", "W", "W", "W", "W", "W", "W", "W", "W", "W", "W", "W", "W", "W", "W", "W", "W", "W", "W", "W", "W", "W", "W", "W", "W", "W", "W", "W", "W", "W", "W", "W", "W", "W", "W", "W", "W", "W", "W", "W", "W", "W", "W", "W", "W", "W", "W", "W", "W", "W", "W", "W", "W"], "cell": [[8.96272, 0.0, 0.0], [4.48136, 7.761943, 0.0], [-2.24068, 1.293657, 22.683283]], "positions": [[3.37345, 1.951583, 17.48807], [5.614173, 3.245215, 18.728719], [7.8549, 4.538845, 19.471028], [3.373553, 1.951524, 20.388191], [5.614162, 3.245222, 21.335154], [7.854886, 4.538853, 22.244527], [1.132843, 0.657884, 0.463274], [3.373567, 1.951516, 1.372647], [5.614177, 3.245213, 2.31961], [1.132829, 0.657892, 3.236773], [3.373556, 1.951522, 3.979082], [5.61428, 3.245154, 5.219731], [5.614155, 3.245226, 16.237531], [3.373458, 4.538893, 15.479676], [3.373469, 1.951572, 14.577424], [5.614112, 3.245251, 13.626086], [3.373487, 4.538876, 12.730171], [3.373558, 1.951521, 11.828872], [5.614171, 3.245217, 10.878929], [1.132883, 0.657861, 9.97763], [3.373617, 1.951486, 9.081715], [5.614261, 3.245165, 8.130377], [1.132911, 0.657844, 7.228125], [3.373575, 1.951511, 6.47027], [5.61413, 5.832555, 17.48807], [7.854853, 7.126187, 18.728719], [10.09558, 8.419817, 19.471028], [5.614233, 5.832495, 20.388191], [7.854842, 7.126193, 21.335154], [10.095566, 8.419825, 22.244527], [3.373523, 4.538855, 0.463274], [5.614247, 5.832487, 1.372647], [7.854857, 7.126185, 2.31961], [3.373509, 4.538863, 3.236773], [5.614236, 5.832494, 3.979082], [7.85496, 7.126125, 5.219731], [7.854835, 7.126198, 16.237531], [5.614138, 8.419864, 15.479676], [5.614149, 5.832544, 14.577424], [7.854792, 7.126222, 13.626086], [5.614167, 8.419848, 12.730171], [5.614238, 5.832492, 11.828872], [7.854851, 7.126188, 10.878929], [3.373563, 4.538832, 9.97763], [5.614297, 5.832458, 9.081715], [7.854941, 7.126136, 8.130377], [3.373591, 4.538816, 7.228125], [5.614255, 5.832483, 6.47027], [-1.10791, 1.951583, 17.48807], [1.132813, 3.245215, 18.728719], [3.37354, 4.538845, 19.471028], [-1.107807, 1.951524, 20.388191], [1.132802, 3.245222, 21.335154], [3.373526, 4.538853, 22.244527], [5.614203, 0.657884, 0.463274], [7.854927, 1.951516, 1.372647], [10.095537, 3.245213, 2.31961], [5.614189, 0.657892, 3.236773], [7.854916, 1.951522, 3.979082], [10.09564, 3.245154, 5.219731], [1.132795, 3.245226, 16.237531], [7.854818, 4.538893, 15.479676], [7.854829, 1.951572, 14.577424], [1.132752, 3.245251, 13.626086], [7.854847, 4.538876, 12.730171], [7.854918, 1.951521, 11.828872], [1.132811, 3.245217, 10.878929], [5.614243, 0.657861, 9.97763], [7.854977, 1.951486, 9.081715], [1.132901, 3.245165, 8.130377], [5.614271, 0.657844, 7.228125], [7.854935, 1.951511, 6.47027], [1.13277, 5.832555, 17.48807], [3.373493, 7.126187, 18.728719], [5.61422, 8.419817, 19.471028], [1.132873, 5.832495, 20.388191], [3.373482, 7.126193, 21.335154], [5.614206, 8.419825, 22.244527], [7.854883, 4.538855, 0.463274], [10.095607, 5.832487, 1.372647], [12.336217, 7.126185, 2.31961], [7.854869, 4.538863, 3.236773], [10.095596, 5.832494, 3.979082], [12.33632, 7.126125, 5.219731], [3.373475, 7.126198, 16.237531], [10.095498, 8.419864, 15.479676], [10.095509, 5.832544, 14.577424], [3.373432, 7.126222, 13.626086], [10.095527, 8.419848, 12.730171], [10.095598, 5.832492, 11.828872], [3.373491, 7.126188, 10.878929], [7.854923, 4.538832, 9.97763], [10.095657, 5.832458, 9.081715], [3.373581, 7.126136, 8.130377], [7.854951, 4.538816, 7.228125], [10.095615, 5.832483, 6.47027]]}}, {"cell": "Σ3(111) tilt boundary with one Pd", "site": "in place of one W, 0.0 Å from site 3, 14 neighbours at 2.89–3.24 Å and the next at 4.48", "energy_from_the_grain_eV": -1.398, "k_mesh": [5, 5, 2], "energy_eV": -994706.424619262, "stress_GPa": [[3.2736, 0.0026, -0.0051], [0.0026, 3.2766, 0.003], [-0.0051, 0.003, 1.3485]], "total_site_moment_bohr_magnetons": 0.0, "start_made_by": "relaxation in the learned potential PET-OMat", "start_angstrom": {"symbols": ["W", "W", "W", "W", "W", "W", "W", "W", "W", "W", "W", "W", "W", "W", "W", "W", "W", "W", "W", "W", "W", "W", "W", "W", "W", "W", "W", "W", "W", "W", "W", "W", "W", "W", "W", "W", "W", "W", "W", "W", "W", "W", "W", "W", "W", "W", "W", "W", "W", "W", "W", "W", "W", "W", "W", "W", "W", "W", "W", "Pd", "W", "W", "W", "W", "W", "W", "W", "W", "W", "W", "W", "W", "W", "W", "W", "W", "W", "W", "W", "W", "W", "W", "W", "W", "W", "W", "W", "W", "W", "W", "W", "W", "W", "W", "W", "W"], "cell": [[8.96272, 0.0, 0.0], [4.48136, 7.761943, 0.0], [-2.24068, 1.293657, 22.683283]], "positions": [[3.375022, 1.955116, 17.493328], [5.616434, 3.248081, 18.73496], [7.857068, 4.542034, 19.477543], [3.376115, 1.954487, 20.395493], [5.616511, 3.248195, 21.342969], [7.857473, 4.541801, 22.24665], [1.135548, 0.665242, 0.474375], [3.378831, 1.952918, 1.379796], [5.617131, 3.257201, 2.324291], [1.135383, 0.665248, 3.266172], [3.403879, 1.938456, 3.971848], [5.615595, 3.251792, 5.224493], [5.613525, 3.250137, 16.24276], [3.372756, 4.543731, 15.483511], [3.373171, 1.956185, 14.581743], [5.613732, 3.250148, 13.629068], [3.37308, 4.543405, 12.73308], [3.373213, 1.956162, 11.830261], [5.613813, 3.253047, 10.880444], [1.132493, 0.666982, 9.976195], [3.375886, 1.954617, 9.083716], [5.613637, 3.258725, 8.1365], [1.131811, 0.666928, 7.20877], [3.399344, 1.941075, 6.487492], [5.61548, 5.836217, 17.493555], [7.857348, 7.129458, 18.73496], [10.098018, 8.42285, 19.478218], [5.616819, 5.835443, 20.395531], [7.857289, 7.129334, 21.342969], [10.10096, 8.421152, 22.25251], [3.37235, 4.539496, 0.474375], [5.61663, 5.835553, 1.386433], [7.849798, 7.124295, 2.324291], [3.372262, 4.539636, 3.266172], [5.616853, 5.835425, 3.989639], [7.853716, 7.12833, 5.224493], [7.854113, 7.13095, 16.24276], [5.613444, 8.424715, 15.483511], [5.61374, 5.837222, 14.58143], [7.854208, 7.130765, 13.629068], [5.613888, 8.424599, 12.73308], [5.613954, 5.837098, 11.828958], [7.851737, 7.129245, 10.880444], [3.369315, 4.541272, 9.976195], [5.613675, 5.837259, 9.078142], [7.846733, 7.126559, 8.1365], [3.36902, 4.541888, 7.20877], [5.613114, 5.837583, 6.471617], [-1.106433, 1.954936, 17.493637], [1.135551, 3.248076, 18.735191], [3.37583, 4.54233, 19.478078], [-1.105213, 1.954374, 20.395511], [1.13521, 3.248273, 21.343089], [3.376229, 4.544985, 22.252473], [5.616878, 0.660781, 0.469621], [7.85445, 1.952866, 1.37956], [10.098345, 3.248033, 2.329574], [5.616598, 0.660943, 3.247407], [7.831174, 1.93838, 3.971036], [10.098776, 3.247785, 5.222574], [1.132131, 3.250051, 16.243127], [7.854183, 4.543701, 15.483602], [7.854354, 1.95618, 14.581693], [1.13234, 3.249931, 13.629244], [7.854741, 4.543379, 12.73315], [7.854704, 1.956093, 11.830204], [1.132449, 3.249867, 10.88517], [5.613837, 0.662536, 9.980145], [7.851633, 1.954579, 9.083928], [1.132091, 3.250075, 8.130033], [5.61333, 0.662828, 7.225785], [7.827645, 1.941451, 6.487007], [1.13445, 5.836262, 17.493637], [3.376023, 7.129168, 18.735047], [5.616194, 8.422753, 19.478078], [1.135549, 5.835486, 20.395511], [3.375883, 7.129248, 21.344425], [5.614094, 8.42108, 22.252473], [7.861239, 4.539627, 0.47464], [10.098046, 5.838888, 1.37956], [12.346811, 7.12451, 2.324076], [7.861394, 4.539537, 3.266772], [10.098953, 5.866288, 3.971036], [12.340358, 7.128236, 5.224369], [3.372903, 7.13097, 16.242687], [10.094869, 8.424669, 15.483497], [10.095128, 5.837314, 14.581693], [3.373249, 7.130769, 13.629069], [10.095217, 8.424468, 12.733254], [10.095379, 5.837054, 11.830204], [3.376053, 7.129151, 10.880334], [7.858217, 4.541372, 9.976297], [10.095152, 5.84047, 9.083928], [3.380547, 7.126556, 8.136452], [7.857321, 4.541889, 7.20926], [10.094529, 5.867809, 6.487007]]}, "relaxed_by_dft_angstrom": {"symbols": ["W", "W", "W", "W", "W", "W", "W", "W", "W", "W", "W", "W", "W", "W", "W", "W", "W", "W", "W", "W", "W", "W", "W", "W", "W", "W", "W", "W", "W", "W", "W", "W", "W", "W", "W", "W", "W", "W", "W", "W", "W", "W", "W", "W", "W", "W", "W", "W", "W", "W", "W", "W", "W", "W", "W", "W", "W", "W", "W", "Pd", "W", "W", "W", "W", "W", "W", "W", "W", "W", "W", "W", "W", "W", "W", "W", "W", "W", "W", "W", "W", "W", "W", "W", "W", "W", "W", "W", "W", "W", "W", "W", "W", "W", "W", "W", "W"], "cell": [[8.96272, 0.0, 0.0], [4.48136, 7.761943, 0.0], [-2.24068, 1.293657, 22.683283]], "positions": [[3.374403, 1.955474, 17.496222], [5.614415, 3.246712, 18.734935], [7.857029, 4.542058, 19.489075], [3.376301, 1.954379, 20.398072], [5.611843, 3.245493, 21.348674], [7.857361, 4.541866, 22.251615], [1.135297, 0.668814, 0.485126], [3.378629, 1.953035, 1.385346], [5.616585, 3.261054, 2.332834], [1.134991, 0.672314, 3.288289], [3.407647, 1.936281, 3.97585], [5.615071, 3.244531, 5.223616], [5.61509, 3.250776, 16.242174], [3.372487, 4.543346, 15.48135], [3.374173, 1.955607, 14.582727], [5.613791, 3.252501, 13.625768], [3.371667, 4.542386, 12.73279], [3.376653, 1.954175, 11.82463], [5.613899, 3.253027, 10.878908], [1.132577, 0.670377, 9.965789], [3.376798, 1.954092, 9.077822], [5.614081, 3.262222, 8.127361], [1.132949, 0.672733, 7.18561], [3.403522, 1.938663, 6.485205], [5.615412, 5.836256, 17.491749], [7.857524, 7.131892, 18.734935], [10.100319, 8.421522, 19.484664], [5.61873, 5.83434, 20.393427], [7.857293, 7.134728, 21.348674], [10.101527, 8.420825, 22.254399], [3.36913, 4.537928, 0.485126], [5.616439, 5.835663, 1.394234], [7.846189, 7.122841, 2.332834], [3.365946, 4.536442, 3.288289], [5.616342, 5.835719, 3.993285], [7.859741, 7.132414, 5.223616], [7.854342, 7.129274, 16.242174], [5.613643, 8.425141, 15.48135], [5.613352, 5.837445, 14.578303], [7.852199, 7.129537, 13.625768], [5.614064, 8.426331, 12.73279], [5.613933, 5.83711, 11.814826], [7.851798, 7.129181, 10.878908], [3.366417, 4.539501, 9.965789], [5.613963, 5.837093, 9.067526], [7.843925, 7.124426, 8.127361], [3.364563, 4.538001, 7.18561], [5.614343, 5.836873, 6.463515], [-1.106838, 1.955685, 17.494669], [1.137522, 3.246938, 18.735368], [3.376053, 4.544664, 19.484614], [-1.105488, 1.95653, 20.394343], [1.139976, 3.245521, 21.348843], [3.376048, 4.546035, 22.2541], [5.616595, 0.660944, 0.478365], [7.854644, 1.953058, 1.385385], [10.098101, 3.248174, 2.337955], [5.616386, 0.661065, 3.252435], [7.824943, 1.936493, 3.975726], [10.09547, 3.249693, 5.22494], [1.131415, 3.250464, 16.241965], [7.855395, 4.543001, 15.479648], [7.853526, 1.955036, 14.581347], [1.132647, 3.249753, 13.623129], [7.856075, 4.542609, 12.732527], [7.851106, 1.954215, 11.824549], [1.132538, 3.249816, 10.880891], [5.614014, 0.662434, 9.973482], [7.851354, 1.953868, 9.077676], [1.132817, 3.249655, 8.124344], [5.614008, 0.662438, 7.219849], [7.824512, 1.938289, 6.485113], [1.133601, 5.836237, 17.494669], [3.375828, 7.12928, 18.738245], [5.614284, 8.421394, 19.484614], [1.133543, 5.834645, 20.394343], [3.375884, 7.129248, 21.355367], [5.613094, 8.420712, 22.2541], [7.864142, 4.537951, 0.485018], [10.097977, 5.838623, 1.385385], [12.349628, 7.122884, 2.332891], [7.866676, 4.536488, 3.287847], [10.097472, 5.872628, 3.975726], [12.33297, 7.132501, 5.223994], [3.373584, 7.130576, 16.244676], [10.095618, 8.424237, 15.481397], [10.095704, 5.838602, 14.581347], [3.375539, 7.129447, 13.62564], [10.095086, 8.424544, 12.732994], [10.095205, 5.841109, 11.824549], [3.376031, 7.129163, 10.879346], [7.86162, 4.539407, 9.965519], [10.09563, 5.841068, 9.077676], [3.384069, 7.124523, 8.127294], [7.864207, 4.537914, 7.18527], [10.095701, 5.872103, 6.485113]]}}, {"cell": "Σ3(111) tilt boundary with one Pd", "site": "in place of one W, 0.1 Å from site 1, with like sites only 2.49 Å apart, 11 neighbours at 2.50–2.96 Å and the next at 4.19", "energy_from_the_grain_eV": -1.388, "k_mesh": [5, 5, 2], "energy_eV": -994706.4121467087, "stress_GPa": [[3.5678, 0.0017, 0.0031], [0.0017, 3.5698, -0.0018], [0.0031, -0.0018, 1.5116]], "total_site_moment_bohr_magnetons": 0.0, "start_made_by": "relaxation in the learned potential PET-OMat", "start_angstrom": {"symbols": ["W", "W", "W", "W", "W", "W", "W", "W", "W", "W", "W", "W", "W", "W", "W", "W", "W", "W", "W", "W", "W", "W", "W", "W", "W", "W", "W", "W", "W", "W", "W", "W", "W", "W", "W", "W", "W", "W", "W", "W", "W", "W", "W", "W", "W", "W", "W", "Pd", "W", "W", "W", "W", "W", "W", "W", "W", "W", "W", "W", "W", "W", "W", "W", "W", "W", "W", "W", "W", "W", "W", "W", "W", "W", "W", "W", "W", "W", "W", "W", "W", "W", "W", "W", "W", "W", "W", "W", "W", "W", "W", "W", "W", "W", "W", "W", "W"], "cell": [[8.96272, 0.0, 0.0], [4.48136, 7.761943, 0.0], [-2.24068, 1.293657, 22.683283]], "positions": [[3.374993, 1.955133, 17.492744], [5.617225, 3.248529, 18.735486], [7.857294, 4.541904, 19.480411], [3.376209, 1.954433, 20.396604], [5.617096, 3.248464, 21.343639], [7.857487, 4.541792, 22.255781], [1.135568, 0.657782, 0.476148], [3.372812, 1.956393, 1.381535], [5.616997, 3.25762, 2.33353], [1.135223, 0.637575, 3.266587], [3.38129, 1.951498, 3.980789], [5.615973, 3.214445, 5.199208], [5.613395, 3.249205, 16.241737], [3.372322, 4.543664, 15.482293], [3.372464, 1.956594, 14.577242], [5.613697, 3.247887, 13.626379], [3.372071, 4.542908, 12.728196], [3.374886, 1.955196, 11.821371], [5.613915, 3.243792, 10.87706], [1.132512, 0.658341, 9.967237], [3.374113, 1.955641, 9.071429], [5.613264, 3.280255, 8.101413], [1.131694, 0.687274, 7.201167], [3.369113, 1.958529, 6.466964], [5.615451, 5.836234, 17.495697], [7.857355, 7.128549, 18.735486], [10.098412, 8.422623, 19.480412], [5.616114, 5.83585, 20.400759], [7.857348, 7.128693, 21.343639], [10.09967, 8.421897, 22.256586], [3.37882, 4.543209, 0.476148], [5.616689, 5.835519, 1.408931], [7.849369, 7.124202, 2.33353], [3.396148, 4.55361, 3.266587], [5.617295, 5.83517, 4.089696], [7.886248, 7.146676, 5.199208], [7.854855, 7.131529, 16.241737], [5.613285, 8.425125, 15.482293], [5.613623, 5.83729, 14.583189], [7.856149, 7.131926, 13.626379], [5.613814, 8.425721, 12.728196], [5.613818, 5.837176, 11.849281], [7.859803, 7.133785, 10.87706], [3.376808, 4.545576, 9.967237], [5.613351, 5.837446, 9.165907], [7.827901, 7.116117, 8.101413], [3.351341, 4.531817, 7.201167], [5.615039, 5.836471, 6.58624], [-1.106338, 1.954869, 17.493444], [1.134868, 3.24847, 18.735126], [3.375712, 4.542506, 19.480365], [-1.105161, 1.953561, 20.400596], [1.134741, 3.248544, 21.343542], [3.376176, 4.543248, 22.256602], [5.617087, 0.66066, 0.470338], [7.860793, 1.956527, 1.381621], [10.098346, 3.248032, 2.334297], [5.616713, 0.660877, 3.223211], [7.852729, 1.951335, 3.98106], [10.096941, 3.248844, 5.20009], [1.132175, 3.250026, 16.241103], [7.854534, 4.543498, 15.482206], [7.854983, 1.956506, 14.577368], [1.13235, 3.249925, 13.625448], [7.855662, 4.542848, 12.728157], [7.853032, 1.955111, 11.821378], [1.132469, 3.249856, 10.872864], [5.613758, 0.662582, 9.960763], [7.853586, 1.955863, 9.071333], [1.132367, 3.249915, 8.139929], [5.61324, 0.66288, 7.230104], [7.857441, 1.958548, 6.467299], [1.134556, 5.836213, 17.493444], [3.37614, 7.129101, 18.737687], [5.615982, 8.422767, 19.480365], [1.136279, 5.835848, 20.400596], [3.375972, 7.129197, 21.351324], [5.615571, 8.421994, 22.256602], [7.854858, 4.543311, 0.47628], [10.098047, 5.831564, 1.381621], [12.347566, 7.124074, 2.333583], [7.837054, 4.55359, 3.267262], [10.098511, 5.841144, 3.98106], [12.308852, 7.146426, 5.199283], [3.372064, 7.131453, 16.24301], [10.094937, 8.42463, 15.480731], [10.095159, 5.836606, 14.577368], [3.371314, 7.131886, 13.626933], [10.09529, 8.424427, 12.729493], [10.095393, 5.838993, 11.821378], [3.36796, 7.133823, 10.877057], [7.850678, 4.545725, 9.967074], [10.095017, 5.838137, 9.071333], [3.398717, 7.116066, 8.101156], [7.875233, 4.531548, 7.201302], [10.09462, 5.833456, 6.467299]]}, "relaxed_by_dft_angstrom": {"symbols": ["W", "W", "W", "W", "W", "W", "W", "W", "W", "W", "W", "W", "W", "W", "W", "W", "W", "W", "W", "W", "W", "W", "W", "W", "W", "W", "W", "W", "W", "W", "W", "W", "W", "W", "W", "W", "W", "W", "W", "W", "W", "W", "W", "W", "W", "W", "W", "Pd", "W", "W", "W", "W", "W", "W", "W", "W", "W", "W", "W", "W", "W", "W", "W", "W", "W", "W", "W", "W", "W", "W", "W", "W", "W", "W", "W", "W", "W", "W", "W", "W", "W", "W", "W", "W", "W", "W", "W", "W", "W", "W", "W", "W", "W", "W", "W", "W"], "cell": [[8.96272, 0.0, 0.0], [4.48136, 7.761943, 0.0], [-2.24068, 1.293657, 22.683283]], "positions": [[3.375805, 1.954665, 17.493635], [5.617527, 3.24967, 18.738113], [7.857242, 4.541935, 19.48529], [3.375913, 1.954603, 20.396866], [5.617038, 3.248721, 21.349072], [7.857384, 4.541853, 22.262407], [1.135315, 0.655435, 0.480577], [3.372968, 1.956303, 1.390865], [5.616735, 3.252329, 2.341127], [1.135235, 0.634323, 3.272583], [3.379144, 1.952737, 3.995732], [5.61539, 3.235411, 5.193246], [5.613573, 3.247173, 16.242511], [3.372751, 4.543096, 15.485485], [3.371884, 1.956929, 14.575445], [5.613994, 3.249813, 13.623861], [3.371024, 4.542336, 12.727916], [3.374537, 1.955397, 11.819833], [5.613849, 3.240904, 10.873425], [1.132487, 0.65599, 9.963533], [3.375083, 1.955082, 9.064742], [5.613827, 3.28236, 8.097203], [1.132553, 0.684724, 7.167208], [3.374837, 1.955224, 6.469717], [5.615049, 5.836466, 17.494117], [7.856519, 7.127717, 18.738113], [10.097168, 8.423341, 19.486619], [5.616286, 5.835751, 20.403453], [7.857096, 7.128615, 21.349072], [10.099023, 8.42227, 22.260541], [3.380726, 4.544602, 0.480577], [5.61662, 5.835558, 1.415124], [7.85382, 7.127074, 2.341127], [3.398969, 4.555227, 3.272583], [5.616288, 5.83575, 4.097645], [7.867799, 7.136698, 5.193246], [7.856704, 7.132391, 16.242511], [5.613991, 8.425038, 15.485485], [5.613861, 5.837152, 14.580048], [7.854628, 7.130705, 13.623861], [5.613786, 8.426913, 12.727916], [5.613882, 5.837139, 11.839129], [7.862271, 7.135286, 10.873425], [3.378832, 4.546773, 9.963533], [5.613854, 5.837155, 9.157224], [7.826359, 7.114577, 8.097203], [3.353981, 4.532349, 7.167208], [5.614334, 5.836879, 6.594023], [-1.108101, 1.954459, 17.495481], [1.133959, 3.248996, 18.736861], [3.375603, 4.54121, 19.486431], [-1.105519, 1.954313, 20.403152], [1.134576, 3.248639, 21.34888], [3.375807, 4.54315, 22.260684], [5.616525, 0.660985, 0.476608], [7.86032, 1.956418, 1.391081], [10.098022, 3.24822, 2.335041], [5.616633, 0.660922, 3.236934], [7.854374, 1.952531, 3.995622], [10.096779, 3.248938, 5.186766], [1.133124, 3.249477, 16.24118], [7.855333, 4.543037, 15.485433], [7.85587, 1.956915, 14.575525], [1.13248, 3.249849, 13.625365], [7.856728, 4.542232, 12.728015], [7.853315, 1.95537, 11.819769], [1.132508, 3.249833, 10.868865], [5.613917, 0.662491, 9.948618], [7.852962, 1.954975, 9.064784], [1.132563, 3.249801, 8.136736], [5.613996, 0.662445, 7.207816], [7.852886, 1.955344, 6.469515], [1.13403, 5.837945, 17.495481], [3.376334, 7.128988, 18.739461], [5.61705, 8.42351, 19.486431], [1.135448, 5.835781, 20.403152], [3.37587, 7.129256, 21.355121], [5.615472, 8.422364, 22.260684], [7.852483, 4.544683, 0.480775], [10.097904, 5.832028, 1.391081], [12.342172, 7.127188, 2.340822], [7.834178, 4.555251, 3.273429], [10.098297, 5.839121, 3.995622], [12.325864, 7.136604, 5.192799], [3.371354, 7.131864, 16.243876], [10.095439, 8.42434, 15.478678], [10.095249, 5.835633, 14.575525], [3.373235, 7.130777, 13.624136], [10.095338, 8.424398, 12.731275], [10.095309, 5.838618, 11.819769], [3.365378, 7.135314, 10.873571], [7.848991, 4.546699, 9.963438], [10.095475, 5.839122, 9.064784], [3.401505, 7.114456, 8.096766], [7.874202, 4.532143, 7.167681], [10.095118, 5.839003, 6.469515]]}}, {"cell": "Σ3(111) tilt boundary with one Pd", "site": "interstitial, 11 neighbours at 2.37–2.89 Å and the next at 3.96", "energy_from_the_grain_eV": -1.064, "k_mesh": [5, 5, 2], "energy_eV": -1005103.1868838279, "stress_GPa": [[1.676, 0.0043, -0.0112], [0.0043, 1.681, 0.0064], [-0.0112, 0.0064, -3.6483]], "total_site_moment_bohr_magnetons": 0.0, "start_made_by": "relaxation in the learned potential PET-OMat", "start_angstrom": {"symbols": ["W", "W", "W", "W", "W", "W", "W", "W", "W", "W", "W", "W", "W", "W", "W", "W", "W", "W", "W", "W", "W", "W", "W", "W", "W", "W", "W", "W", "W", "W", "W", "W", "W", "W", "W", "W", "W", "W", "W", "W", "W", "W", "W", "W", "W", "W", "W", "W", "W", "W", "W", "W", "W", "W", "W", "W", "W", "W", "W", "W", "W", "W", "W", "W", "W", "W", "W", "W", "W", "W", "W", "W", "W", "W", "W", "W", "W", "W", "W", "W", "W", "W", "W", "W", "W", "W", "W", "W", "W", "W", "W", "W", "W", "W", "W", "W", "Pd"], "cell": [[8.96272, 0.0, 0.0], [4.48136, 7.761943, 0.0], [-2.24068, 1.293657, 22.683283]], "positions": [[3.366549, 1.957373, 17.487122], [5.610007, 3.250299, 18.720042], [7.847235, 4.541947, 19.439275], [3.370279, 1.956476, 20.362355], [5.610157, 3.250214, 21.307393], [7.842712, 4.538861, 22.193635], [1.131619, 0.66127, 0.429381], [3.369559, 1.936282, 1.327324], [5.629427, 3.239088, 2.243739], [1.13037, 0.661992, 3.220954], [3.36999, 1.969451, 3.961187], [5.7094, 3.192916, 5.221433], [5.605293, 3.253022, 16.245261], [3.363634, 4.547245, 15.510456], [3.36308, 1.958868, 14.606771], [5.606169, 3.252517, 13.65774], [3.363452, 4.54735, 12.791638], [3.363361, 1.951776, 11.875111], [5.613628, 3.24821, 10.934827], [1.125874, 0.664587, 10.019511], [3.363413, 1.941015, 9.136522], [5.621464, 3.243686, 8.214891], [1.125217, 0.664965, 7.252618], [3.363027, 1.973355, 6.497124], [5.607985, 5.839655, 17.487122], [7.846503, 7.133688, 18.717231], [10.091381, 8.428923, 19.439275], [5.610629, 5.836874, 20.362355], [7.842304, 7.136111, 21.302197], [10.091792, 8.434383, 22.193635], [3.369459, 4.543882, 0.303263], [5.627756, 5.847595, 1.327324], [7.850724, 7.131251, 2.302848], [3.370288, 4.543402, 2.857511], [5.599247, 5.830637, 3.961187], [7.84765, 7.133025, 5.221942], [7.844598, 7.134788, 16.242073], [5.603789, 8.428519, 15.501481], [5.604956, 5.841912, 14.606771], [7.84457, 7.134803, 13.650787], [5.604245, 8.428256, 12.764572], [5.61124, 5.845215, 11.875111], [7.844724, 7.134715, 10.917235], [3.362988, 4.547617, 10.140224], [5.620583, 5.85055, 9.136522], [7.844763, 7.134692, 8.156512], [3.362601, 4.547841, 7.607958], [5.592385, 5.834716, 6.497124], [-1.114486, 1.958059, 17.486406], [1.129055, 3.24545, 18.719124], [3.372799, 4.541952, 19.439212], [-1.11201, 1.956631, 20.362547], [1.128704, 3.240584, 21.302641], [3.377993, 4.538953, 22.19349], [5.607551, 0.66111, 0.428921], [7.850755, 1.956604, 1.343507], [10.072888, 3.239259, 2.244076], [5.607796, 0.661859, 3.220721], [7.850299, 1.956867, 3.969168], [9.985772, 3.190866, 5.225182], [1.120566, 3.2535, 16.245043], [7.843696, 4.547453, 15.501086], [7.8447, 1.960099, 14.603509], [1.120167, 3.252607, 13.657547], [7.844488, 4.547482, 12.764439], [7.844887, 1.959993, 11.868662], [1.112925, 3.248198, 10.934537], [5.600727, 0.664701, 10.019894], [7.844552, 1.960184, 9.119423], [1.104425, 3.243769, 8.214976], [5.600862, 0.665274, 7.25233], [7.84432, 1.960319, 6.49117], [1.12516, 5.839628, 17.478848], [3.373731, 7.133344, 18.719124], [5.610044, 8.424907, 19.449298], [1.1289, 5.837468, 20.326393], [3.377771, 7.136081, 21.302641], [5.610387, 8.42471, 22.214745], [7.851083, 4.547022, 0.428921], [10.074351, 5.847439, 1.327106], [12.332369, 7.152796, 2.244076], [7.850558, 4.546435, 3.220721], [10.101796, 5.831595, 3.960009], [12.330721, 7.252438, 5.225182], [3.362516, 7.136671, 16.245043], [10.084844, 8.429236, 15.501086], [10.084097, 5.841813, 14.605547], [3.36309, 7.137463, 13.657547], [10.085216, 8.428536, 12.764439], [10.078186, 5.845225, 11.874949], [3.363287, 7.145939, 10.934537], [7.844562, 4.551136, 10.019894], [10.068545, 5.850791, 9.13671], [3.362873, 7.155515, 8.214976], [7.844132, 4.550733, 7.25233], [10.097257, 5.834214, 6.496272], [3.365154, 4.546367, 5.226159]]}, "relaxed_by_dft_angstrom": {"symbols": ["W", "W", "W", "W", "W", "W", "W", "W", "W", "W", "W", "W", "W", "W", "W", "W", "W", "W", "W", "W", "W", "W", "W", "W", "W", "W", "W", "W", "W", "W", "W", "W", "W", "W", "W", "W", "W", "W", "W", "W", "W", "W", "W", "W", "W", "W", "W", "W", "W", "W", "W", "W", "W", "W", "W", "W", "W", "W", "W", "W", "W", "W", "W", "W", "W", "W", "W", "W", "W", "W", "W", "W", "W", "W", "W", "W", "W", "W", "W", "W", "W", "W", "W", "W", "W", "W", "W", "W", "W", "W", "W", "W", "W", "W", "W", "W", "Pd"], "cell": [[8.96272, 0.0, 0.0], [4.48136, 7.761943, 0.0], [-2.24068, 1.293657, 22.683283]], "positions": [[3.36528, 1.957339, 17.487121], [5.60921, 3.25076, 18.717723], [7.848391, 4.54343, 19.428605], [3.37079, 1.958162, 20.351276], [5.609318, 3.250698, 21.302692], [7.842461, 4.540149, 22.183698], [1.129458, 0.662518, 0.421324], [3.368473, 1.933509, 1.317302], [5.620345, 3.244332, 2.235262], [1.128257, 0.663211, 3.198201], [3.368179, 1.960059, 3.955812], [5.696536, 3.200343, 5.222176], [5.605963, 3.252635, 16.248205], [3.364884, 4.546523, 15.518045], [3.363183, 1.957162, 14.616469], [5.605095, 3.253137, 13.663093], [3.364842, 4.546547, 12.796965], [3.363985, 1.951844, 11.878817], [5.614369, 3.247782, 10.943066], [1.125776, 0.664644, 10.028616], [3.364202, 1.937974, 9.147048], [5.614788, 3.24754, 8.222338], [1.125235, 0.664956, 7.273095], [3.36454, 1.956263, 6.504207], [5.607381, 5.840771, 17.487121], [7.843427, 7.135463, 18.710749], [10.090675, 8.427181, 19.428605], [5.609423, 5.835588, 20.351276], [7.842886, 7.135776, 21.297719], [10.090552, 8.433957, 22.183698], [3.368564, 4.544398, 0.320889], [5.629615, 5.849921, 1.317302], [7.84973, 7.131825, 2.283907], [3.368549, 4.544407, 2.859475], [5.606475, 5.836901, 3.955812], [7.84764, 7.133031, 5.226897], [7.847741, 7.132973, 16.243897], [5.604778, 8.427948, 15.513412], [5.606486, 5.842676, 14.616469], [7.845517, 7.134257, 13.659748], [5.60389, 8.428461, 12.775339], [5.611492, 5.844641, 11.878817], [7.845292, 7.134386, 10.935171], [3.364319, 4.546849, 10.123179], [5.623613, 5.851388, 9.147048], [7.84575, 7.134122, 8.177659], [3.364107, 4.546972, 7.597813], [5.607943, 5.84195, 6.504207], [-1.114042, 1.957803, 17.488821], [1.128049, 3.243504, 18.710096], [3.369876, 4.543641, 19.428687], [-1.114729, 1.9582, 20.351867], [1.127629, 3.242687, 21.297262], [3.376033, 4.540086, 22.183772], [5.60756, 0.662469, 0.421128], [7.849702, 1.957212, 1.33334], [10.079234, 3.244368, 2.23527], [5.607932, 0.663103, 3.198083], [7.849374, 1.957401, 3.963099], [9.999029, 3.20024, 5.223175], [1.121737, 3.255537, 16.243124], [7.844423, 4.546778, 15.510994], [7.845679, 1.959535, 14.611353], [1.122715, 3.253465, 13.661286], [7.844491, 4.545857, 12.774346], [7.845233, 1.959792, 11.873308], [1.113606, 3.247804, 10.943203], [5.602445, 0.664808, 10.028056], [7.845696, 1.959525, 9.12923], [1.113726, 3.247563, 8.222529], [5.603922, 0.665197, 7.27285], [7.846135, 1.959271, 6.494877], [1.124961, 5.839743, 17.474107], [3.374914, 7.135188, 18.710096], [5.608868, 8.425586, 19.437762], [1.127944, 5.83802, 20.319847], [3.375411, 7.13596, 21.297262], [5.609244, 8.42537, 22.19169], [7.849911, 4.546335, 0.421128], [10.070171, 5.849852, 1.317062], [12.331118, 7.144746, 2.23527], [7.849548, 4.545696, 3.198083], [10.092288, 5.837083, 3.955056], [12.329232, 7.236269, 5.223175], [3.361337, 7.134638, 16.243124], [10.085792, 8.428944, 15.510994], [10.083693, 5.842045, 14.611858], [3.36362, 7.134826, 13.661286], [10.086623, 8.429345, 12.774346], [10.079154, 5.844666, 11.877633], [3.363968, 7.145546, 10.943203], [7.845328, 4.549596, 10.028056], [10.067456, 5.85142, 9.146687], [3.364237, 7.145563, 8.222529], [7.84573, 4.548122, 7.27285], [10.084165, 5.841773, 6.503242], [3.36656, 4.545555, 5.229269]]}}, {"cell": "Σ3(111) tilt boundary with one Pd", "site": "in place of one W, 0.4 Å from site 2, 3 neighbours at 2.64 Å and the next at 2.90", "energy_from_the_grain_eV": -1.047, "k_mesh": [5, 5, 2], "energy_eV": -994706.0775490953, "stress_GPa": [[3.2745, 0.0031, 0.0022], [0.0031, 3.2781, -0.0013], [0.0022, -0.0013, 1.0794]], "total_site_moment_bohr_magnetons": 0.0, "start_made_by": "relaxation in the learned potential PET-OMat", "start_angstrom": {"symbols": ["W", "W", "W", "W", "W", "W", "W", "W", "W", "Pd", "W", "W", "W", "W", "W", "W", "W", "W", "W", "W", "W", "W", "W", "W", "W", "W", "W", "W", "W", "W", "W", "W", "W", "W", "W", "W", "W", "W", "W", "W", "W", "W", "W", "W", "W", "W", "W", "W", "W", "W", "W", "W", "W", "W", "W", "W", "W", "W", "W", "W", "W", "W", "W", "W", "W", "W", "W", "W", "W", "W", "W", "W", "W", "W", "W", "W", "W", "W", "W", "W", "W", "W", "W", "W", "W", "W", "W", "W", "W", "W", "W", "W", "W", "W", "W", "W"], "cell": [[8.96272, 0.0, 0.0], [4.48136, 7.761943, 0.0], [-2.24068, 1.293657, 22.683283]], "positions": [[3.374953, 1.954841, 17.492965], [5.618192, 3.247336, 18.734411], [7.855268, 4.541718, 19.483848], [3.374201, 1.958705, 20.397067], [5.61488, 3.249249, 21.343767], [7.855484, 4.543627, 22.257632], [1.133828, 0.661756, 0.499869], [3.363325, 1.949704, 1.375963], [5.615164, 3.249084, 2.323209], [1.133591, 0.661894, 3.584816], [3.392384, 1.965679, 3.969211], [5.615141, 3.249098, 5.224158], [5.614909, 3.249232, 16.240903], [3.374498, 4.542734, 15.480387], [3.374812, 1.95493, 14.577427], [5.615461, 3.248914, 13.625811], [3.375031, 4.542427, 12.727478], [3.374951, 1.954965, 11.825276], [5.61561, 3.248827, 10.874691], [1.134243, 0.661517, 9.970802], [3.372659, 1.954021, 9.073778], [5.615352, 3.248977, 8.128934], [1.133363, 0.662023, 7.19419], [3.380298, 1.959241, 6.458145], [5.615906, 5.836286, 17.492965], [7.855482, 7.130265, 18.736634], [10.097122, 8.424723, 19.483848], [5.612185, 5.835006, 20.397067], [7.855245, 7.130401, 21.345615], [10.095577, 8.423582, 22.257632], [3.372764, 4.543735, 0.469244], [5.614542, 5.848926, 1.375963], [7.863349, 7.125724, 2.333692], [3.385028, 4.536654, 3.246133], [5.615235, 5.815772, 3.969211], [7.860074, 7.127614, 5.20917], [7.855751, 7.13011, 16.242476], [5.615057, 8.423775, 15.480868], [5.615758, 5.836364, 14.577427], [7.856079, 7.129921, 13.625886], [5.615657, 8.423429, 12.727041], [5.615799, 5.836227, 11.825276], [7.856016, 7.129957, 10.874257], [3.374807, 4.542555, 9.972031], [5.615468, 5.838682, 9.073778], [7.85397, 7.131138, 8.121934], [3.373132, 4.543522, 7.221523], [5.614769, 5.829457, 6.458145], [-1.106411, 1.955158, 17.495786], [1.130215, 3.247375, 18.734432], [3.373894, 4.543082, 19.476168], [-1.107118, 1.955568, 20.412064], [1.132909, 3.249216, 21.343794], [3.374294, 4.54285, 22.257238], [5.614985, 0.66029, 0.469224], [7.866553, 1.949245, 1.376145], [10.096364, 3.258215, 2.334677], [5.614438, 0.674724, 3.245595], [7.837925, 1.965773, 3.968985], [10.096786, 3.253749, 5.209932], [1.134095, 3.249193, 16.240915], [7.855915, 4.542587, 15.48085], [7.856351, 1.955134, 14.577141], [1.134138, 3.248868, 13.625353], [7.85631, 4.542415, 12.727635], [7.856552, 1.955019, 11.825354], [1.134251, 3.248459, 10.874053], [5.615583, 0.661403, 9.972109], [7.85811, 1.954118, 9.073905], [1.133915, 3.246472, 8.121923], [5.614747, 0.660719, 7.22155], [7.849234, 1.959244, 6.458571], [1.133925, 5.836329, 17.492962], [3.37417, 7.134019, 18.734432], [5.613443, 8.424707, 19.48388], [1.136186, 5.835024, 20.397099], [3.373923, 7.130766, 21.343794], [5.615527, 8.423504, 22.25773], [7.857037, 4.543637, 0.469224], [10.096135, 5.836624, 1.379081], [12.329217, 7.12563, 2.334677], [7.844263, 4.536893, 3.245595], [10.096098, 5.836646, 3.980907], [12.333296, 7.127498, 5.209932], [3.374536, 7.12975, 16.240915], [10.096694, 8.423729, 15.48085], [10.096724, 5.836284, 14.577663], [3.374839, 7.129876, 13.625353], [10.09704, 8.423474, 12.727635], [10.097066, 5.836086, 11.825708], [3.375249, 7.129982, 10.874053], [7.856371, 4.542562, 9.972109], [10.096764, 5.836261, 9.076322], [3.376803, 7.131267, 8.121923], [7.856545, 4.543628, 7.22155], [10.096042, 5.836678, 6.463882]]}, "relaxed_by_dft_angstrom": {"symbols": ["W", "W", "W", "W", "W", "W", "W", "W", "W", "Pd", "W", "W", "W", "W", "W", "W", "W", "W", "W", "W", "W", "W", "W", "W", "W", "W", "W", "W", "W", "W", "W", "W", "W", "W", "W", "W", "W", "W", "W", "W", "W", "W", "W", "W", "W", "W", "W", "W", "W", "W", "W", "W", "W", "W", "W", "W", "W", "W", "W", "W", "W", "W", "W", "W", "W", "W", "W", "W", "W", "W", "W", "W", "W", "W", "W", "W", "W", "W", "W", "W", "W", "W", "W", "W", "W", "W", "W", "W", "W", "W", "W", "W", "W", "W", "W", "W"], "cell": [[8.96272, 0.0, 0.0], [4.48136, 7.761943, 0.0], [-2.24068, 1.293657, 22.683283]], "positions": [[3.374525, 1.953037, 17.492606], [5.618665, 3.247064, 18.729335], [7.855633, 4.544768, 19.487358], [3.374245, 1.957493, 20.391491], [5.615558, 3.248857, 21.344015], [7.855604, 4.539866, 22.253551], [1.133673, 0.661846, 0.498003], [3.3602, 1.947298, 1.373537], [5.615045, 3.249154, 2.31495], [1.133756, 0.661798, 3.658521], [3.402495, 1.971942, 3.955836], [5.615381, 3.248959, 5.224595], [5.614042, 3.249732, 16.238802], [3.374886, 4.54251, 15.479922], [3.374416, 1.955532, 14.578084], [5.615164, 3.249085, 13.622149], [3.37464, 4.542652, 12.728434], [3.37381, 1.954524, 11.82224], [5.615239, 3.249042, 10.877303], [1.133929, 0.661698, 9.964936], [3.37339, 1.954961, 9.071668], [5.615066, 3.249141, 8.124991], [1.133683, 0.66184, 7.199789], [3.380541, 1.958354, 6.448218], [5.617255, 5.837559, 17.492606], [7.855742, 7.130115, 18.732183], [10.094664, 8.422883, 19.487358], [5.613256, 5.835573, 20.391491], [7.855628, 7.130181, 21.345923], [10.098895, 8.425359, 22.253551], [3.370431, 4.545082, 0.470159], [5.615062, 5.852834, 1.373537], [7.857156, 7.129299, 2.349822], [3.385158, 4.536579, 3.226975], [5.614868, 5.803884, 3.955836], [7.848165, 7.13449, 5.214138], [7.8558, 7.130082, 16.237972], [5.614602, 8.424038, 15.479623], [5.61504, 5.836405, 14.578084], [7.855715, 7.130131, 13.624445], [5.615014, 8.4238, 12.72825], [5.61561, 5.837435, 11.82224], [7.855233, 7.130409, 10.876125], [3.374963, 4.542465, 9.972116], [5.615021, 5.837579, 9.071668], [7.855648, 7.13017, 8.122347], [3.377164, 4.541194, 7.234911], [5.615658, 5.82969, 6.448218], [-1.107015, 1.955508, 17.499076], [1.129716, 3.247201, 18.729503], [3.374255, 4.542874, 19.477678], [-1.107036, 1.95552, 20.401052], [1.132956, 3.248928, 21.343996], [3.374255, 4.542874, 22.252863], [5.614955, 0.657411, 0.470094], [7.869794, 1.947373, 1.37311], [10.096229, 3.250641, 2.349525], [5.614999, 0.674324, 3.227004], [7.827732, 1.971658, 3.955278], [10.09651, 3.240158, 5.213822], [1.135352, 3.24959, 16.23924], [7.85575, 4.541784, 15.479266], [7.856201, 1.955221, 14.581174], [1.134001, 3.24893, 13.623128], [7.855893, 4.542336, 12.729217], [7.85686, 1.954841, 11.822328], [1.13387, 3.248223, 10.876882], [5.615328, 0.662228, 9.971553], [7.857165, 1.954665, 9.072204], [1.134077, 3.248711, 8.122076], [5.61553, 0.664797, 7.236188], [7.850025, 1.958787, 6.447516], [1.131633, 5.837652, 17.49376], [3.374071, 7.134539, 18.729503], [5.616685, 8.422835, 19.487484], [1.135286, 5.835544, 20.391723], [3.374196, 7.130869, 21.343996], [5.612327, 8.425351, 22.2536], [7.859514, 4.545103, 0.470094], [10.096364, 5.836492, 1.371174], [12.335709, 7.129533, 2.349525], [7.84489, 4.536608, 3.227004], [10.096747, 5.83627, 3.996297], [12.344928, 7.134532, 5.213822], [3.374821, 7.128463, 16.23924], [10.097307, 8.424274, 15.479266], [10.096828, 5.836224, 14.579583], [3.374717, 7.129962, 13.623128], [10.0969, 8.423874, 12.729217], [10.096353, 5.836498, 11.824055], [3.375264, 7.13043, 10.876882], [7.85553, 4.542371, 9.971553], [10.096937, 5.83616, 9.089445], [3.374944, 7.130007, 8.122076], [7.853406, 4.540911, 7.236188], [10.096208, 5.836582, 6.480933]]}}, {"cell": "clean Σ5(310) tilt boundary", "k_mesh": [4, 3, 2], "energy_eV": -1122879.6833611936, "stress_GPa": [[5.3505, -0.0, -0.0], [-0.0, 3.3657, -0.0], [-0.0, -0.0, 0.2856]], "total_site_moment_bohr_magnetons": 0.0, "start_made_by": "relaxation in the learned potential PET-OMat", "start_angstrom": {"symbols": ["W", "W", "W", "W", "W", "W", "W", "W", "W", "W", "W", "W", "W", "W", "W", "W", "W", "W", "W", "W", "W", "W", "W", "W", "W", "W", "W", "W", "W", "W", "W", "W", "W", "W", "W", "W", "W", "W", "W", "W", "W", "W", "W", "W", "W", "W", "W", "W", "W", "W", "W", "W", "W", "W", "W", "W", "W", "W", "W", "W", "W", "W", "W", "W", "W", "W", "W", "W", "W", "W", "W", "W", "W", "W", "W", "W", "W", "W", "W", "W", "W", "W", "W", "W", "W", "W", "W", "W", "W", "W", "W", "W", "W", "W", "W", "W", "W", "W", "W", "W", "W", "W", "W", "W", "W", "W", "W", "W"], "cell": [[9.5064, 0.0, 0.0], [0.0, 10.020625, -0.0], [0.0, 0.0, 18.675206]], "positions": [[2.373036, 4.049415, 14.532093], [3.667235, 2.016267, 15.774028], [3.725442, 5.015273, 16.673245], [2.123932, 3.023642, 17.701114], [0.545757, 0.999343, 0.038928], [3.714557, 4.023416, 1.012449], [2.123932, 1.999118, 2.02547], [2.141042, 5.017799, 3.053339], [3.667235, 3.006492, 3.952556], [1.078836, 2.016267, 13.290159], [2.605029, 0.00496, 12.390942], [2.622139, 3.023642, 11.363073], [1.031514, 0.999343, 10.350052], [8.953514, 9.033728, 9.376531], [2.622139, 1.999118, 8.363511], [1.020629, 0.007487, 7.335642], [1.078836, 3.006492, 6.436425], [2.373036, 0.973344, 5.19449], [3.957436, 9.059728, 14.532093], [5.251635, 7.02658, 15.774028], [5.309842, 0.00496, 16.673245], [3.708332, 8.033954, 17.701114], [2.130157, 6.009656, 0.038928], [5.298957, 9.033728, 1.012449], [3.708332, 7.00943, 2.02547], [3.725442, 0.007487, 3.053339], [5.251635, 8.016805, 3.952556], [2.663236, 7.02658, 13.290159], [4.189429, 5.015273, 12.390942], [4.206539, 8.033954, 11.363073], [2.615914, 6.009656, 10.350052], [1.031514, 4.023416, 9.376531], [4.206539, 7.00943, 8.363511], [2.605029, 5.017799, 7.335642], [2.663236, 8.016805, 6.436425], [3.957436, 5.983657, 5.19449], [5.541836, 4.049415, 14.532093], [6.836035, 2.016267, 15.774028], [6.894242, 5.015273, 16.673245], [5.292732, 3.023642, 17.701114], [3.714557, 0.999343, 0.038928], [6.883357, 4.023416, 1.012449], [5.292732, 1.999118, 2.02547], [5.309842, 5.017799, 3.053339], [6.836035, 3.006492, 3.952556], [4.247636, 2.016267, 13.290159], [5.773829, 0.00496, 12.390942], [5.790939, 3.023642, 11.363073], [4.200314, 0.999343, 10.350052], [2.615914, 9.033728, 9.376531], [5.790939, 1.999118, 8.363511], [4.189429, 0.007487, 7.335642], [4.247636, 3.006492, 6.436425], [5.541836, 0.973344, 5.19449], [7.126236, 9.059728, 14.532093], [8.420435, 7.02658, 15.774028], [8.478642, 0.00496, 16.673245], [6.877132, 8.033954, 17.701114], [5.298957, 6.009656, 0.038928], [8.467757, 9.033728, 1.012449], [6.877132, 7.00943, 2.02547], [6.894242, 0.007487, 3.053339], [8.420435, 8.016805, 3.952556], [5.832036, 7.02658, 13.290159], [7.358229, 5.015273, 12.390942], [7.375339, 8.033954, 11.363073], [5.784714, 6.009656, 10.350052], [4.200314, 4.023416, 9.376531], [7.375339, 7.00943, 8.363511], [5.773829, 5.017799, 7.335642], [5.832036, 8.016805, 6.436425], [7.126236, 5.983657, 5.19449], [8.710636, 4.049415, 14.532093], [0.498435, 2.016267, 15.774028], [0.556642, 5.015273, 16.673245], [8.461532, 3.023642, 17.701114], [6.883357, 0.999343, 0.038928], [0.545757, 4.023416, 1.012449], [8.461532, 1.999118, 2.02547], [8.478642, 5.017799, 3.053339], [0.498435, 3.006492, 3.952556], [7.416436, 2.016267, 13.290159], [8.942629, 0.00496, 12.390942], [8.959739, 3.023642, 11.363073], [7.369114, 0.999343, 10.350052], [5.784714, 9.033728, 9.376531], [8.959739, 1.999118, 8.363511], [7.358229, 0.007487, 7.335642], [7.416436, 3.006492, 6.436425], [8.710636, 0.973344, 5.19449], [0.788636, 9.059728, 14.532093], [2.082835, 7.02658, 15.774028], [2.141042, 0.00496, 16.673245], [0.539532, 8.033954, 17.701114], [8.467757, 6.009656, 0.038928], [2.130157, 9.033728, 1.012449], [0.539532, 7.00943, 2.02547], [0.556642, 0.007487, 3.053339], [2.082835, 8.016805, 3.952556], [9.000836, 7.02658, 13.290159], [1.020629, 5.015273, 12.390942], [1.037739, 8.033954, 11.363073], [8.953514, 6.009656, 10.350052], [7.369114, 4.023416, 9.376531], [1.037739, 7.00943, 8.363511], [8.942629, 5.017799, 7.335642], [9.000836, 8.016805, 6.436425], [0.788636, 5.983657, 5.19449]]}, "relaxed_by_dft_angstrom": {"symbols": ["W", "W", "W", "W", "W", "W", "W", "W", "W", "W", "W", "W", "W", "W", "W", "W", "W", "W", "W", "W", "W", "W", "W", "W", "W", "W", "W", "W", "W", "W", "W", "W", "W", "W", "W", "W", "W", "W", "W", "W", "W", "W", "W", "W", "W", "W", "W", "W", "W", "W", "W", "W", "W", "W", "W", "W", "W", "W", "W", "W", "W", "W", "W", "W", "W", "W", "W", "W", "W", "W", "W", "W", "W", "W", "W", "W", "W", "W", "W", "W", "W", "W", "W", "W", "W", "W", "W", "W", "W", "W", "W", "W", "W", "W", "W", "W", "W", "W", "W", "W", "W", "W", "W", "W", "W", "W", "W", "W"], "cell": [[9.5064, 0.0, 0.0], [0.0, 10.020625, 0.0], [0.0, 0.0, 18.675206]], "positions": [[2.373036, 4.037517, 14.532093], [3.594431, 2.003115, 15.765223], [3.662428, 5.007804, 16.67887], [2.076861, 3.022158, 17.704202], [0.490946, 1.002311, 0.036377], [3.659746, 4.020448, 1.015001], [2.076861, 2.000601, 2.022382], [2.078028, 5.025268, 3.047714], [3.594431, 3.019645, 3.961361], [1.15164, 2.003115, 13.298964], [2.668043, -0.002508, 12.385317], [2.66921, 3.022158, 11.359985], [1.086325, 1.002311, 10.352604], [9.008325, 9.030761, 9.37398], [2.66921, 2.000601, 8.366599], [1.083643, 0.014955, 7.341267], [1.15164, 3.019645, 6.42762], [2.373036, 0.985242, 5.19449], [3.957436, 9.047829, 14.532093], [5.178831, 7.013427, 15.765223], [5.246828, -0.002508, 16.67887], [3.661261, 8.032471, 17.704202], [2.075346, 6.012623, 0.036377], [5.244146, 9.030761, 1.015001], [3.661261, 7.010914, 2.022382], [3.662428, 0.014955, 3.047714], [5.178831, 8.029957, 3.961361], [2.73604, 7.013427, 13.298964], [4.252443, 5.007804, 12.385317], [4.25361, 8.032471, 11.359985], [2.670725, 6.012623, 10.352604], [1.086325, 4.020448, 9.37398], [4.25361, 7.010914, 8.366599], [2.668043, 5.025268, 7.341267], [2.73604, 8.029957, 6.42762], [3.957436, 5.995555, 5.19449], [5.541836, 4.037517, 14.532093], [6.763231, 2.003115, 15.765223], [6.831228, 5.007804, 16.67887], [5.245661, 3.022158, 17.704202], [3.659746, 1.002311, 0.036377], [6.828546, 4.020448, 1.015001], [5.245661, 2.000601, 2.022382], [5.246828, 5.025268, 3.047714], [6.763231, 3.019645, 3.961361], [4.32044, 2.003115, 13.298964], [5.836843, -0.002508, 12.385317], [5.83801, 3.022158, 11.359985], [4.255125, 1.002311, 10.352604], [2.670725, 9.030761, 9.37398], [5.83801, 2.000601, 8.366599], [4.252443, 0.014955, 7.341267], [4.32044, 3.019645, 6.42762], [5.541836, 0.985242, 5.19449], [7.126236, 9.047829, 14.532093], [8.347631, 7.013427, 15.765223], [8.415628, -0.002508, 16.67887], [6.830061, 8.032471, 17.704202], [5.244146, 6.012623, 0.036377], [8.412946, 9.030761, 1.015001], [6.830061, 7.010914, 2.022382], [6.831228, 0.014955, 3.047714], [8.347631, 8.029957, 3.961361], [5.90484, 7.013427, 13.298964], [7.421243, 5.007804, 12.385317], [7.42241, 8.032471, 11.359985], [5.839525, 6.012623, 10.352604], [4.255125, 4.020448, 9.37398], [7.42241, 7.010914, 8.366599], [5.836843, 5.025268, 7.341267], [5.90484, 8.029957, 6.42762], [7.126236, 5.995555, 5.19449], [8.710636, 4.037517, 14.532093], [0.425631, 2.003115, 15.765223], [0.493628, 5.007804, 16.67887], [8.414461, 3.022158, 17.704202], [6.828546, 1.002311, 0.036377], [0.490946, 4.020448, 1.015001], [8.414461, 2.000601, 2.022382], [8.415628, 5.025268, 3.047714], [0.425631, 3.019645, 3.961361], [7.48924, 2.003115, 13.298964], [9.005643, -0.002508, 12.385317], [9.00681, 3.022158, 11.359985], [7.423925, 1.002311, 10.352604], [5.839525, 9.030761, 9.37398], [9.00681, 2.000601, 8.366599], [7.421243, 0.014955, 7.341267], [7.48924, 3.019645, 6.42762], [8.710636, 0.985242, 5.19449], [0.788636, 9.047829, 14.532093], [2.010031, 7.013427, 15.765223], [2.078028, -0.002508, 16.67887], [0.492461, 8.032471, 17.704202], [8.412946, 6.012623, 0.036377], [2.075346, 9.030761, 1.015001], [0.492461, 7.010914, 2.022382], [0.493628, 0.014955, 3.047714], [2.010031, 8.029957, 3.961361], [9.07364, 7.013427, 13.298964], [1.083643, 5.007804, 12.385317], [1.08481, 8.032471, 11.359985], [9.008325, 6.012623, 10.352604], [7.423925, 4.020448, 9.37398], [1.08481, 7.010914, 8.366599], [9.005643, 5.025268, 7.341267], [9.07364, 8.029957, 6.42762], [0.788636, 5.995555, 5.19449]]}}, {"cell": "Σ5(310) tilt boundary with one Pd", "site": "in place of one W, 0.1 Å from site 1, with like sites only 2.57 Å apart, 12 neighbours at 2.55–3.26 Å and the next at 3.61", "energy_from_the_grain_eV": -1.098, "k_mesh": [4, 3, 2], "energy_eV": -1119467.7845612152, "stress_GPa": [[5.6, 0.0504, -0.3894], [0.0504, 3.7539, 0.1728], [-0.3894, 0.1728, 0.4787]], "total_site_moment_bohr_magnetons": 0.0, "start_made_by": "relaxation in the learned potential PET-OMat", "start_angstrom": {"symbols": ["W", "W", "W", "W", "W", "W", "W", "W", "W", "W", "W", "W", "W", "W", "W", "W", "W", "W", "W", "W", "W", "W", "W", "W", "W", "W", "W", "W", "W", "W", "W", "W", "W", "W", "W", "W", "W", "W", "W", "W", "W", "W", "W", "W", "W", "W", "W", "W", "W", "W", "W", "W", "W", "W", "W", "W", "W", "W", "W", "W", "W", "W", "W", "W", "W", "W", "W", "W", "W", "W", "W", "W", "W", "W", "W", "W", "W", "W", "W", "W", "W", "W", "W", "W", "W", "W", "W", "W", "W", "W", "W", "Pd", "W", "W", "W", "W", "W", "W", "W", "W", "W", "W", "W", "W", "W", "W", "W", "W"], "cell": [[9.5064, 0.0, 0.0], [0.0, 10.020625, 0.0], [0.0, 0.0, 18.675206]], "positions": [[2.37173, 4.012653, 14.565947], [3.614522, 1.985097, 15.776838], [3.715941, 4.964061, 16.687474], [2.09738, 3.016164, 17.704938], [0.512484, 1.001174, 0.03724], [3.681394, 4.016444, 1.016893], [2.093338, 2.00065, 2.024529], [2.091782, 5.027007, 3.041876], [3.60685, 3.021145, 3.963963], [1.124508, 2.010642, 13.296533], [2.642784, 0.00865, 12.390681], [2.650248, 3.033941, 11.364121], [1.068797, 1.006059, 10.355397], [8.991027, 9.034626, 9.376987], [2.65461, 2.00512, 8.372609], [1.072463, 0.017685, 7.344949], [1.139716, 3.023242, 6.433969], [2.375587, 0.990374, 5.201379], [3.962571, 9.099894, 14.521158], [5.189032, 7.021692, 15.782683], [5.270084, -0.0115, 16.691429], [3.71163, 8.036271, 17.744825], [2.101392, 6.020832, 0.013054], [5.271548, 9.030974, 1.03155], [3.67912, 7.005722, 2.028785], [3.674081, 0.014405, 3.05352], [5.190621, 8.028185, 3.966259], [2.667914, 7.010466, 13.329313], [4.213977, 5.03369, 12.411414], [4.217736, 8.032955, 11.387156], [2.649384, 6.020472, 10.367144], [1.068627, 4.026472, 9.381206], [4.237086, 7.01666, 8.377481], [2.655323, 5.029159, 7.349539], [2.726013, 8.031608, 6.433874], [3.959177, 5.996128, 5.201328], [5.539151, 4.043383, 14.542672], [6.782508, 2.000963, 15.771785], [6.862643, 5.015654, 16.672509], [5.276194, 3.00963, 17.713248], [3.676708, 0.998841, 0.039982], [6.852203, 4.020138, 1.0136], [5.262379, 1.999434, 2.029246], [5.259796, 5.025179, 3.052042], [6.778534, 3.022939, 3.961708], [4.295687, 2.013117, 13.303732], [5.817252, 0.006214, 12.391789], [5.815882, 3.031383, 11.367747], [4.236621, 1.00574, 10.360082], [2.65399, 9.033695, 9.382436], [5.821935, 2.005905, 8.373199], [4.240305, 0.018394, 7.346901], [4.307582, 3.024461, 6.435608], [5.544383, 0.992994, 5.202282], [7.119757, 9.04844, 14.541446], [8.402129, 7.026644, 15.774686], [8.43785, -0.00663, 16.684198], [6.857775, 8.02703, 17.706373], [5.2685, 6.007495, 0.038753], [8.426731, 9.032941, 1.028706], [6.849717, 7.007968, 2.023068], [6.844067, 0.015648, 3.059051], [8.361369, 8.028683, 3.964274], [5.878021, 7.021829, 13.309238], [7.394905, 5.014408, 12.394668], [7.394098, 8.039871, 11.358253], [5.815391, 6.019574, 10.363835], [4.236402, 4.027984, 9.385381], [7.405427, 7.015092, 8.371586], [5.823556, 5.029744, 7.348933], [5.893218, 8.03239, 6.434904], [7.128383, 5.997193, 5.199005], [8.716699, 4.04356, 14.542786], [0.447793, 1.984862, 15.77074], [0.530267, 5.004375, 16.662516], [8.43584, 3.01965, 17.705857], [6.850164, 0.997487, 0.042705], [0.512906, 4.021307, 1.009743], [8.432644, 2.000945, 2.026507], [8.431945, 5.026065, 3.049731], [0.441305, 3.021642, 3.961295], [7.467947, 2.01101, 13.299252], [8.982947, 0.004162, 12.381126], [8.985165, 3.029252, 11.361925], [7.402877, 1.008471, 10.353247], [5.818874, 9.035544, 9.380301], [8.991543, 2.005377, 8.370649], [7.408967, 0.017738, 7.345401], [7.475888, 3.023634, 6.434085], [8.713987, 0.991789, 5.200199], [0.775787, 9.123159, 14.499959], [2.110257, 7.017899, 15.809106], [2.103127, -0.046559, 16.669359], [0.503907, 8.041738, 17.72671], [8.440324, 6.010014, 0.032297], [2.094154, 9.027146, 1.020223], [0.51124, 7.008603, 2.023222], [0.507345, 0.01503, 3.051928], [2.02221, 8.027049, 3.963054], [9.021624, 7.025616, 13.283951], [1.057751, 5.017535, 12.398662], [1.067755, 8.031617, 11.36952], [8.986945, 6.017335, 10.35504], [7.404452, 4.026763, 9.380773], [1.069836, 7.014731, 8.372947], [8.992641, 5.028689, 7.346277], [9.063414, 8.03142, 6.432781], [0.791838, 5.994628, 5.19913]]}, "relaxed_by_dft_angstrom": {"symbols": ["W", "W", "W", "W", "W", "W", "W", "W", "W", "W", "W", "W", "W", "W", "W", "W", "W", "W", "W", "W", "W", "W", "W", "W", "W", "W", "W", "W", "W", "W", "W", "W", "W", "W", "W", "W", "W", "W", "W", "W", "W", "W", "W", "W", "W", "W", "W", "W", "W", "W", "W", "W", "W", "W", "W", "W", "W", "W", "W", "W", "W", "W", "W", "W", "W", "W", "W", "W", "W", "W", "W", "W", "W", "W", "W", "W", "W", "W", "W", "W", "W", "W", "W", "W", "W", "W", "W", "W", "W", "W", "W", "Pd", "W", "W", "W", "W", "W", "W", "W", "W", "W", "W", "W", "W", "W", "W", "W", "W"], "cell": [[9.5064, 0.0, 0.0], [0.0, 10.020625, 0.0], [0.0, 0.0, 18.675206]], "positions": [[2.358007, 4.039267, 14.576165], [3.605821, 1.984485, 15.770994], [3.704994, 4.967545, 16.699634], [2.085388, 3.009321, 17.699998], [0.504735, 0.998157, 0.038254], [3.672277, 4.013509, 1.018569], [2.085214, 1.996495, 2.025385], [2.086499, 5.02572, 3.035345], [3.59695, 3.018405, 3.967272], [1.130946, 2.019725, 13.294387], [2.644325, 0.012637, 12.387822], [2.658934, 3.03397, 11.363828], [1.075317, 1.008608, 10.351804], [8.997797, 9.034816, 9.377122], [2.662301, 2.005334, 8.371247], [1.077215, 0.018653, 7.344947], [1.147536, 3.023265, 6.434697], [2.371776, 0.986559, 5.202717], [3.972602, 9.104805, 14.508786], [5.171762, 7.021456, 15.779205], [5.26316, -0.015068, 16.694524], [3.701518, 8.035297, 17.747141], [2.093471, 6.014611, 0.01395], [5.261857, 9.027952, 1.032311], [3.672864, 7.001633, 2.032944], [3.665584, 0.013372, 3.05234], [5.177025, 8.025628, 3.972541], [2.670318, 7.017274, 13.310116], [4.218321, 5.033274, 12.423443], [4.228935, 8.032437, 11.388291], [2.657706, 6.016321, 10.363338], [1.077223, 4.026915, 9.379896], [4.246895, 7.017863, 8.379398], [2.660538, 5.02878, 7.348619], [2.73352, 8.030798, 6.434723], [3.957297, 5.992175, 5.199328], [5.530598, 4.029985, 14.549566], [6.780254, 1.995216, 15.773408], [6.85967, 5.016426, 16.671543], [5.265781, 3.010066, 17.709442], [3.669598, 0.998242, 0.038293], [6.846068, 4.018883, 1.012201], [5.255576, 1.997632, 2.031273], [5.255968, 5.020195, 3.055162], [6.775985, 3.017092, 3.956641], [4.298698, 2.017614, 13.301568], [5.824669, 0.007276, 12.389179], [5.825473, 3.032681, 11.369555], [4.24263, 1.007939, 10.357058], [2.660273, 9.035451, 9.381436], [5.82971, 2.005919, 8.370443], [4.247136, 0.018651, 7.345753], [4.313662, 3.024792, 6.435658], [5.544367, 0.99485, 5.202591], [7.12243, 9.06588, 14.535539], [8.383276, 7.021377, 15.778775], [8.434345, -0.013879, 16.689906], [6.847928, 8.023981, 17.704122], [5.259901, 6.003382, 0.041082], [8.420995, 9.030779, 1.030009], [6.841477, 7.004504, 2.02615], [6.837488, 0.014478, 3.056082], [8.353265, 8.02592, 3.969042], [5.902527, 7.020886, 13.313098], [7.405209, 5.012544, 12.402322], [7.403235, 8.038331, 11.363034], [5.823757, 6.019395, 10.368486], [4.244907, 4.030847, 9.387098], [7.413496, 7.014941, 8.372173], [5.827683, 5.030424, 7.350757], [5.901282, 8.030941, 6.435501], [7.123503, 5.990297, 5.196066], [8.714131, 4.032646, 14.550437], [0.444166, 1.971172, 15.772758], [0.546891, 5.020484, 16.653058], [8.430053, 3.01776, 17.700937], [6.844162, 0.997352, 0.040568], [0.506631, 4.022567, 1.007172], [8.425899, 1.999586, 2.026626], [8.426078, 5.022647, 3.051734], [0.435905, 3.017858, 3.962944], [7.471843, 2.011376, 13.300307], [8.988147, 0.010502, 12.37344], [8.991635, 3.033094, 11.363442], [7.407384, 1.007777, 10.348798], [5.827723, 9.035819, 9.378978], [8.997863, 2.006067, 8.369276], [7.414749, 0.019888, 7.343123], [7.482477, 3.028196, 6.432212], [8.708345, 0.98851, 5.19759], [0.775248, 9.158614, 14.480794], [2.128468, 7.053658, 15.802868], [2.101648, -0.053106, 16.675265], [0.491182, 8.034374, 17.726677], [8.433193, 6.008089, 0.033698], [2.086446, 9.021826, 1.020512], [0.504672, 7.005504, 2.027289], [0.498939, 0.012791, 3.050904], [2.012865, 8.024992, 3.969551], [9.037574, 7.026986, 13.297886], [1.060533, 5.014799, 12.394979], [1.075856, 8.033456, 11.370903], [8.992776, 6.017582, 10.35773], [7.41285, 4.027676, 9.382625], [1.077881, 7.013549, 8.373156], [8.997239, 5.030706, 7.347197], [9.072001, 8.030303, 6.431254], [0.790991, 5.991432, 5.200196]]}}, {"cell": "Σ5(310) tilt boundary with one Pd", "site": "in place of one W, 0.3 Å from site 2, 14 neighbours at 2.64–3.44 Å and the next at 4.08", "energy_from_the_grain_eV": -0.892, "k_mesh": [4, 3, 2], "energy_eV": -1119467.578318111, "stress_GPa": [[5.5137, 0.0, -0.0153], [0.0, 3.6309, 0.0], [-0.0153, 0.0, 0.4103]], "total_site_moment_bohr_magnetons": 0.0, "start_made_by": "relaxation in the learned potential PET-OMat", "start_angstrom": {"symbols": ["W", "W", "W", "W", "W", "W", "W", "W", "W", "W", "W", "W", "W", "W", "W", "W", "W", "W", "W", "W", "W", "W", "W", "W", "W", "W", "W", "W", "W", "W", "W", "W", "W", "W", "W", "W", "W", "W", "W", "W", "W", "W", "W", "W", "W", "W", "W", "W", "W", "W", "W", "W", "W", "W", "W", "W", "W", "W", "W", "W", "W", "W", "W", "W", "W", "W", "W", "W", "W", "W", "W", "Pd", "W", "W", "W", "W", "W", "W", "W", "W", "W", "W", "W", "W", "W", "W", "W", "W", "W", "W", "W", "W", "W", "W", "W", "W", "W", "W", "W", "W", "W", "W", "W", "W", "W", "W", "W", "W"], "cell": [[9.5064, 0.0, 0.0], [0.0, 10.020625, 0.0], [0.0, 0.0, 18.675206]], "positions": [[2.374177, 4.038789, 14.537868], [3.598674, 2.004819, 15.770704], [3.665614, 5.009683, 16.682063], [2.081847, 3.02359, 17.707764], [0.496871, 1.004026, 0.044645], [3.662194, 4.019768, 1.017229], [2.082719, 2.004133, 2.030608], [2.079482, 5.032593, 3.05531], [3.599356, 3.031332, 3.968894], [1.149681, 2.004819, 13.305034], [2.666297, -0.000318, 12.388968], [2.666506, 3.02359, 11.367973], [1.084769, 1.004334, 10.357982], [9.005672, 9.034483, 9.381642], [2.665634, 2.004133, 8.369923], [1.07713, 0.018037, 7.341081], [1.148998, 3.031332, 6.431638], [2.374177, 0.994735, 5.200265], [3.958277, 9.052267, 14.537489], [5.181165, 7.017118, 15.770016], [5.250607, 0.000185, 16.684743], [3.664824, 8.035471, 17.709615], [2.078719, 6.015675, 0.04413], [5.249082, 9.034483, 1.018889], [3.665368, 7.014061, 2.028095], [3.671225, 0.018037, 3.059449], [5.185802, 8.03316, 3.96607], [2.734715, 7.017317, 13.30453], [4.249932, 5.009715, 12.394304], [4.251912, 8.035383, 11.365065], [2.669635, 6.015675, 10.356401], [1.086159, 4.019768, 9.383302], [4.256098, 7.014691, 8.372245], [2.668872, 5.032593, 7.345221], [2.729534, 8.026752, 6.432866], [3.986564, 6.019202, 5.214372], [5.542595, 4.037517, 14.537816], [6.767911, 2.004765, 15.771184], [6.835158, 5.010438, 16.681599], [5.250468, 3.024147, 17.71144], [3.663584, 1.004334, 0.042549], [6.835663, 4.023816, 1.018277], [5.252468, 2.001049, 2.031723], [5.229875, 5.030623, 3.032259], [6.762057, 3.030741, 3.960515], [4.318205, 2.00441, 13.304191], [5.834838, 1e-05, 12.389337], [5.835464, 3.024261, 11.364555], [4.251482, 1.004026, 10.355886], [2.668503, 9.032739, 9.374092], [5.836337, 2.001595, 8.370211], [4.247476, 0.020112, 7.337788], [4.328944, 3.037871, 6.437473], [5.543595, 1.000103, 5.199818], [7.127377, 9.052838, 14.537868], [8.351106, 7.017553, 15.769961], [8.419916, 1e-05, 16.6864], [6.834464, 8.035265, 17.709099], [5.247019, 6.014823, 0.035645], [8.418352, 9.032943, 1.023755], [6.830679, 7.016739, 2.015718], [6.839803, 0.016712, 3.059403], [8.348048, 8.033875, 3.950715], [5.903648, 7.017553, 13.305777], [7.419596, 5.010438, 12.394138], [7.420289, 8.035265, 11.366638], [5.83598, 6.014696, 10.365144], [4.246617, 4.019564, 9.385309], [7.424074, 7.016739, 8.384813], [5.838505, 5.029113, 7.379136], [5.906706, 8.033875, 6.449817], [7.127377, 5.8522, 5.200265], [8.712159, 4.037517, 14.537921], [0.430149, 2.00441, 15.771547], [0.498423, 5.009715, 16.681433], [8.419289, 3.024261, 17.711182], [6.833816, 1.003989, 0.043243], [0.501737, 4.019564, 1.015222], [8.418416, 2.001595, 2.03032], [8.416249, 5.029113, 3.021395], [0.41941, 3.037871, 3.963059], [7.486844, 2.004765, 13.304554], [9.004147, 0.000185, 12.390994], [9.004285, 3.024147, 11.364297], [7.420937, 1.003989, 10.357288], [5.836401, 9.032943, 9.376776], [9.002285, 2.001049, 8.368808], [7.414951, 0.016712, 7.341128], [7.492697, 3.030741, 6.440017], [8.711159, 1.000103, 5.200713], [0.790077, 9.052267, 14.538248], [2.013639, 7.017317, 15.771208], [2.082057, -0.000318, 16.686768], [0.496441, 8.035383, 17.710672], [8.418773, 6.014696, 0.035387], [2.079851, 9.032739, 1.026439], [0.492255, 7.014691, 2.028286], [0.500878, 0.020112, 3.062743], [2.01882, 8.026752, 3.967666], [9.073589, 7.017118, 13.305722], [1.08274, 5.009683, 12.393674], [1.08353, 8.035471, 11.366122], [9.007735, 6.014823, 10.364886], [7.41909, 4.023816, 9.382254], [1.082985, 7.014061, 8.372436], [9.024879, 5.030623, 7.368272], [9.068952, 8.03316, 6.434462], [0.761791, 6.019202, 5.186159]]}, "relaxed_by_dft_angstrom": {"symbols": ["W", "W", "W", "W", "W", "W", "W", "W", "W", "W", "W", "W", "W", "W", "W", "W", "W", "W", "W", "W", "W", "W", "W", "W", "W", "W", "W", "W", "W", "W", "W", "W", "W", "W", "W", "W", "W", "W", "W", "W", "W", "W", "W", "W", "W", "W", "W", "W", "W", "W", "W", "W", "W", "W", "W", "W", "W", "W", "W", "W", "W", "W", "W", "W", "W", "W", "W", "W", "W", "W", "W", "Pd", "W", "W", "W", "W", "W", "W", "W", "W", "W", "W", "W", "W", "W", "W", "W", "W", "W", "W", "W", "W", "W", "W", "W", "W", "W", "W", "W", "W", "W", "W", "W", "W", "W", "W", "W", "W"], "cell": [[9.5064, 0.0, 0.0], [0.0, 10.020625, 0.0], [0.0, 0.0, 18.675206]], "positions": [[2.374177, 4.042933, 14.537869], [3.590864, 2.005339, 15.770452], [3.658726, 5.008371, 16.684961], [2.071495, 3.022455, 17.711083], [0.486543, 1.002998, 0.045191], [3.656017, 4.020727, 1.021186], [2.071561, 2.002547, 2.034169], [2.0796, 5.036617, 3.059926], [3.595592, 3.030139, 3.969433], [1.15749, 2.005339, 13.305285], [2.675138, 0.001022, 12.386281], [2.676859, 3.022455, 11.364654], [1.094827, 1.005445, 10.356122], [9.016665, 9.038071, 9.381554], [2.676792, 2.002547, 8.366362], [1.086708, 0.018994, 7.340731], [1.152762, 3.030139, 6.431098], [2.374177, 0.995354, 5.200266], [3.958463, 9.051026, 14.537752], [5.171442, 7.01784, 15.770397], [5.242709, 0.000374, 16.686835], [3.654624, 8.035434, 17.71032], [2.06897, 6.016774, 0.044713], [5.238088, 9.038071, 1.018977], [3.652351, 7.01516, 2.029601], [3.661645, 0.018994, 3.0598], [5.165108, 8.043321, 3.970188], [2.741924, 7.017116, 13.30347], [4.256551, 5.009998, 12.392405], [4.261761, 8.035552, 11.366443], [2.679384, 6.016774, 10.355819], [1.092337, 4.020727, 9.379345], [4.269528, 7.012371, 8.369351], [2.668754, 5.036617, 7.340605], [2.749265, 8.03374, 6.432212], [3.986028, 6.020966, 5.227645], [5.54281, 4.040338, 14.53612], [6.758831, 2.005054, 15.770015], [6.828319, 5.010263, 16.682115], [5.241283, 3.023768, 17.712729], [3.653527, 1.005445, 0.044409], [6.831639, 4.026212, 1.019196], [5.244743, 2.005821, 2.036014], [5.232672, 5.042986, 3.0393], [6.763681, 3.033618, 3.962477], [4.327878, 2.002987, 13.30668], [5.843137, -0.000841, 12.384423], [5.845003, 3.024536, 11.367004], [4.261811, 1.002998, 10.355341], [2.67977, 9.032177, 9.373747], [5.844058, 2.003008, 8.369968], [4.264598, 0.016574, 7.335844], [4.335489, 3.044628, 6.434055], [5.541344, 1.008119, 5.206753], [7.127377, 9.059237, 14.537869], [8.339226, 7.020447, 15.766085], [8.411617, -0.000841, 16.691314], [6.824801, 8.034995, 17.713541], [5.237852, 6.015663, 0.037204], [8.407233, 9.030972, 1.033118], [6.814879, 7.01897, 2.024682], [6.832899, 0.016705, 3.067002], [8.295696, 8.007258, 3.987858], [5.915527, 7.020447, 13.309652], [7.426435, 5.010263, 12.393622], [7.429952, 8.034995, 11.362196], [5.846613, 6.017274, 10.368003], [4.254019, 4.018711, 9.384906], [7.439874, 7.01897, 8.375849], [5.842828, 5.03645, 7.394246], [5.959058, 8.007258, 6.412673], [7.127377, 5.744991, 5.200266], [8.711944, 4.040338, 14.539617], [0.420475, 2.002987, 15.769057], [0.491803, 5.009998, 16.683332], [8.409751, 3.024536, 17.708733], [6.823878, 1.005881, 0.045721], [0.494334, 4.018711, 1.015625], [8.410696, 2.003008, 2.030563], [8.411926, 5.03645, 3.006286], [0.412865, 3.044628, 3.966477], [7.495922, 2.005054, 13.305722], [9.012045, 0.000374, 12.388902], [9.013471, 3.023768, 11.363008], [7.430876, 1.005881, 10.35481], [5.847521, 9.030972, 9.367414], [9.010011, 2.005821, 8.364517], [7.421854, 0.016705, 7.333529], [7.491073, 3.033618, 6.438055], [8.71341, 1.008119, 5.193779], [0.789891, 9.051026, 14.537985], [2.00643, 7.017116, 15.772267], [2.073216, 0.001022, 16.689456], [0.486593, 8.035552, 17.709294], [8.40814, 6.017274, 0.032528], [2.068584, 9.032177, 1.026785], [0.478826, 7.012371, 2.03118], [0.483755, 0.016574, 3.064687], [1.999089, 8.03374, 3.96832], [9.083312, 7.01784, 13.30534], [1.089628, 5.008371, 12.390776], [1.09373, 8.035434, 11.365417], [9.016902, 6.015663, 10.363327], [7.423115, 4.026212, 9.381335], [1.096003, 7.01516, 8.37093], [9.022082, 5.042986, 7.361231], [9.089646, 8.043321, 6.430343], [0.762326, 6.020966, 5.172886]]}}, {"cell": "Σ5(310) tilt boundary with one Pd", "site": "in place of one W, 0.1 Å from site 3, 13 neighbours at 2.67–3.26 Å and the next at 4.13", "energy_from_the_grain_eV": -0.757, "k_mesh": [4, 3, 2], "energy_eV": -1119467.4440063925, "stress_GPa": [[5.5834, -0.0632, -0.0655], [-0.0632, 3.5435, 0.2326], [-0.0655, 0.2326, 0.3781]], "total_site_moment_bohr_magnetons": 0.0, "start_made_by": "relaxation in the learned potential PET-OMat", "start_angstrom": {"symbols": ["W", "W", "W", "W", "W", "W", "W", "W", "W", "W", "W", "W", "W", "W", "W", "W", "W", "W", "W", "W", "W", "W", "W", "W", "W", "W", "W", "W", "W", "W", "W", "W", "W", "W", "W", "W", "W", "W", "W", "W", "W", "W", "W", "W", "W", "W", "W", "W", "W", "W", "W", "W", "W", "W", "W", "W", "W", "W", "W", "W", "W", "Pd", "W", "W", "W", "W", "W", "W", "W", "W", "W", "W", "W", "W", "W", "W", "W", "W", "W", "W", "W", "W", "W", "W", "W", "W", "W", "W", "W", "W", "W", "W", "W", "W", "W", "W", "W", "W", "W", "W", "W", "W", "W", "W", "W", "W", "W", "W"], "cell": [[9.5064, 0.0, 0.0], [0.0, 10.020625, 0.0], [0.0, 0.0, 18.675206]], "positions": [[2.374466, 4.041431, 14.538463], [3.597294, 2.010152, 15.769495], [3.663241, 5.017259, 16.682126], [2.077959, 3.031386, 17.709001], [0.491923, 1.010559, 0.03759], [3.653518, 4.039867, 1.016165], [2.074837, 2.007017, 2.025783], [2.079115, 5.032138, 3.054456], [3.596658, 3.014643, 3.960057], [1.153379, 2.003372, 13.303289], [2.669711, -0.002224, 12.391039], [2.671937, 3.020263, 11.36516], [1.088218, 0.999948, 10.357411], [9.011405, 9.026724, 9.377931], [2.671921, 1.997336, 8.371736], [1.087168, 0.010406, 7.347023], [1.161478, 3.021445, 6.427492], [2.377109, 0.977553, 5.196092], [3.960074, 9.051786, 14.538713], [5.18227, 7.023191, 15.773796], [5.247836, 0.005962, 16.687163], [3.660377, 8.040443, 17.710613], [2.074476, 6.027732, 0.043321], [5.235737, 9.034428, 1.017951], [3.654652, 7.020317, 2.034538], [3.684115, 0.025397, 3.047156], [5.132414, 8.020539, 3.983196], [2.738323, 7.013395, 13.304475], [4.25455, 5.007263, 12.390315], [4.256727, 8.030284, 11.367138], [2.673848, 6.009212, 10.359084], [1.090023, 4.016719, 9.378539], [4.254589, 7.005209, 8.375366], [2.672806, 5.020003, 7.352054], [2.739204, 8.023029, 6.430462], [3.956969, 5.982329, 5.206215], [5.543964, 4.041111, 14.53761], [6.765874, 2.00936, 15.773996], [6.831561, 5.015683, 16.684], [5.246325, 3.033976, 17.704926], [3.658692, 1.010525, 0.038293], [6.827915, 4.035071, 1.019116], [5.218914, 2.040662, 1.998942], [5.256059, 5.023986, 3.062635], [6.766634, 2.972259, 3.945239], [4.322408, 2.003279, 13.304233], [5.838876, -0.002471, 12.390469], [5.841508, 3.020033, 11.365434], [4.25809, 0.998588, 10.358796], [2.671155, 9.024925, 9.383619], [5.842845, 1.994992, 8.371466], [4.253393, 0.009431, 7.354769], [4.332305, 3.000364, 6.423474], [5.53276, 0.937971, 5.261971], [7.127728, 9.053251, 14.538845], [8.348938, 7.022145, 15.772112], [8.414714, 0.006107, 16.682498], [6.83043, 8.042641, 17.710418], [5.245339, 6.022164, 0.046119], [8.430192, 9.024079, 0.9952], [6.818796, 7.036296, 2.034882], [6.863877, 0.104271, 3.055688], [8.304543, 8.034935, 3.984844], [5.907408, 7.013269, 13.306065], [7.422853, 5.007962, 12.3898], [7.425574, 8.030449, 11.366997], [5.843072, 6.008605, 10.35969], [4.259541, 4.015116, 9.378732], [7.428272, 7.005291, 8.373804], [5.84052, 5.017956, 7.350024], [5.908561, 8.014198, 6.43281], [7.13167, 5.989754, 5.196913], [8.711965, 4.042835, 14.536967], [0.426065, 2.011288, 15.768672], [0.494242, 5.017412, 16.682666], [8.415639, 3.033652, 17.703058], [6.83, 1.004932, 0.058165], [0.49536, 4.039279, 1.01554], [8.439497, 2.039691, 1.992362], [8.413013, 5.0344, 3.059635], [0.419462, 3.014092, 3.9586], [7.491031, 2.003816, 13.30549], [9.006972, -0.002092, 12.389892], [9.009431, 3.020553, 11.365251], [7.427146, 0.999301, 10.355914], [5.842808, 9.023871, 9.380594], [9.010098, 1.999121, 8.370056], [7.424032, 0.005793, 7.344096], [7.491542, 3.02043, 6.423126], [8.746243, 1.003848, 5.253769], [0.790099, 9.052168, 14.53765], [2.013764, 7.02131, 15.769522], [2.078562, 0.003996, 16.685902], [0.496742, 8.038497, 17.706272], [8.411614, 6.020812, 0.044122], [2.075174, 9.041387, 1.027416], [0.479345, 7.022161, 2.040989], [0.459556, 0.023462, 3.049394], [1.995767, 8.050804, 3.964232], [9.075679, 7.013725, 13.305312], [1.085284, 5.008134, 12.390093], [1.087175, 8.03093, 11.365639], [9.011763, 6.009346, 10.358454], [7.427809, 4.015162, 9.378127], [1.088028, 7.007158, 8.370038], [9.010376, 5.020257, 7.347077], [9.076125, 8.018371, 6.419527], [0.794859, 5.987815, 5.199541]]}, "relaxed_by_dft_angstrom": {"symbols": ["W", "W", "W", "W", "W", "W", "W", "W", "W", "W", "W", "W", "W", "W", "W", "W", "W", "W", "W", "W", "W", "W", "W", "W", "W", "W", "W", "W", "W", "W", "W", "W", "W", "W", "W", "W", "W", "W", "W", "W", "W", "W", "W", "W", "W", "W", "W", "W", "W", "W", "W", "W", "W", "W", "W", "W", "W", "W", "W", "W", "W", "Pd", "W", "W", "W", "W", "W", "W", "W", "W", "W", "W", "W", "W", "W", "W", "W", "W", "W", "W", "W", "W", "W", "W", "W", "W", "W", "W", "W", "W", "W", "W", "W", "W", "W", "W", "W", "W", "W", "W", "W", "W", "W", "W", "W", "W", "W", "W"], "cell": [[9.5064, 0.0, 0.0], [0.0, 10.020625, 0.0], [0.0, 0.0, 18.675206]], "positions": [[2.370803, 4.048442, 14.540169], [3.593321, 2.010879, 15.766857], [3.663395, 5.018481, 16.680221], [2.07454, 3.034981, 17.705385], [0.486642, 1.01476, 0.040202], [3.651567, 4.042945, 1.015308], [2.065741, 2.011074, 2.020011], [2.076207, 5.035789, 3.053437], [3.591297, 3.014933, 3.961136], [1.158629, 2.004184, 13.304263], [2.671714, -0.00392, 12.391025], [2.675002, 3.019265, 11.364885], [1.09061, 1.000351, 10.35718], [9.014037, 9.027164, 9.376854], [2.677525, 1.99804, 8.370648], [1.088117, 0.009975, 7.349773], [1.171637, 3.016628, 6.426036], [2.378471, 0.972441, 5.19529], [3.958044, 9.052244, 14.53691], [5.181264, 7.025727, 15.776959], [5.243202, 0.009013, 16.689579], [3.653385, 8.04174, 17.70769], [2.071672, 6.0286, 0.043663], [5.238079, 9.043205, 1.028836], [3.655306, 7.024208, 2.038881], [3.680696, 0.032554, 3.05057], [5.134384, 8.031137, 3.985473], [2.743114, 7.012638, 13.30932], [4.257627, 5.004748, 12.389367], [4.258526, 8.028334, 11.366958], [2.675936, 6.006902, 10.358515], [1.093763, 4.016858, 9.375182], [4.255909, 7.000364, 8.375294], [2.676573, 5.019176, 7.344514], [2.735134, 8.023863, 6.430042], [3.961319, 5.992433, 5.212466], [5.541722, 4.040211, 14.537953], [6.76325, 2.006942, 15.778058], [6.830534, 5.018291, 16.681569], [5.244144, 3.035683, 17.701598], [3.655899, 1.01614, 0.039442], [6.824892, 4.040018, 1.019074], [5.21082, 2.045114, 2.003438], [5.252049, 5.025476, 3.062873], [6.756887, 2.970285, 3.947493], [4.326215, 2.003361, 13.304299], [5.840861, -0.005702, 12.387855], [5.845307, 3.018181, 11.364969], [4.260557, 0.996799, 10.357514], [2.672962, 9.022891, 9.38497], [5.849109, 1.991744, 8.370159], [4.25116, 0.006774, 7.356518], [4.34223, 2.98514, 6.417145], [5.546937, 0.906605, 5.272401], [7.124748, 9.054271, 14.536991], [8.346536, 7.02609, 15.773286], [8.409908, 0.008954, 16.68269], [6.824695, 8.046139, 17.713477], [5.239416, 6.024033, 0.046709], [8.429214, 9.025018, 0.998936], [6.815947, 7.042433, 2.036356], [6.884109, 0.119183, 3.034793], [8.294337, 8.034272, 3.998342], [5.909124, 7.012306, 13.307644], [7.4257, 5.006287, 12.389103], [7.42839, 8.028396, 11.367704], [5.845087, 6.007329, 10.359712], [4.26326, 4.012908, 9.374454], [7.43149, 7.000299, 8.374456], [5.842458, 5.012947, 7.348449], [5.903852, 8.00638, 6.436555], [7.13645, 5.992213, 5.188998], [8.708199, 4.044407, 14.537807], [0.421926, 2.012661, 15.766875], [0.491832, 5.020371, 16.680888], [8.41202, 3.034467, 17.700626], [6.827849, 1.008651, 0.059272], [0.491524, 4.04179, 1.015298], [8.423678, 2.043137, 2.003175], [8.412021, 5.035088, 3.058458], [0.417029, 3.014938, 3.959752], [7.49394, 2.003987, 13.305416], [9.008393, -0.003049, 12.389299], [9.011599, 3.019, 11.365637], [7.430446, 0.997496, 10.355493], [5.846967, 9.021706, 9.378019], [9.011912, 1.998393, 8.368131], [7.419984, -0.002191, 7.33833], [7.49281, 3.015236, 6.423885], [8.762088, 0.98844, 5.246076], [0.788412, 9.052741, 14.534689], [2.009362, 7.024144, 15.773526], [2.074938, 0.008835, 16.686848], [0.491143, 8.042006, 17.7063], [8.40606, 6.021532, 0.042067], [2.076455, 9.04281, 1.025474], [0.477989, 7.024883, 2.040629], [0.463776, 0.02549, 3.05296], [1.991537, 8.043066, 3.963413], [9.079232, 7.013582, 13.307173], [1.087647, 5.005776, 12.387783], [1.089875, 8.029331, 11.365725], [9.013992, 6.008834, 10.357145], [7.430984, 4.013226, 9.377689], [1.092266, 7.003834, 8.369063], [9.012592, 5.016446, 7.345292], [9.073652, 8.017199, 6.421871], [0.796329, 5.990635, 5.203021]]}}, {"cell": "clean Σ5(210) tilt boundary", "k_mesh": [4, 5, 2], "energy_eV": -873348.3189772194, "stress_GPa": [[3.3706, -0.0, -0.0], [-0.0, 5.5311, -0.2072], [-0.0, -0.2072, -0.4242]], "total_site_moment_bohr_magnetons": 0.0, "start_made_by": "relaxation in the learned potential PET-OMat", "start_angstrom": {"symbols": ["W", "W", "W", "W", "W", "W", "W", "W", "W", "W", "W", "W", "W", "W", "W", "W", "W", "W", "W", "W", "W", "W", "W", "W", "W", "W", "W", "W", "W", "W", "W", "W", "W", "W", "W", "W", "W", "W", "W", "W", "W", "W", "W", "W", "W", "W", "W", "W", "W", "W", "W", "W", "W", "W", "W", "W", "W", "W", "W", "W", "W", "W", "W", "W", "W", "W", "W", "W", "W", "W", "W", "W", "W", "W", "W", "W", "W", "W", "W", "W", "W", "W", "W", "W"], "cell": [[9.5064, 0.0, 0.0], [0.0, 7.085652, -0.0], [0.0, 3.306638, 20.520443]], "positions": [[3.970209, 3.600212, 15.519647], [0.779628, 8.123897, 16.835357], [2.358479, 5.814654, 17.08991], [0.761426, 3.705088, 18.057112], [2.355851, 8.637612, 18.879548], [0.770476, 6.485884, 19.421484], [2.352271, 4.395196, 20.117152], [0.767871, 5.997324, 0.43363], [2.354876, 3.906635, 1.129298], [0.771451, 1.754907, 1.671234], [2.345826, 6.687431, 2.49367], [0.774079, 4.577866, 3.460872], [2.364028, 2.268622, 3.715425], [8.723409, 6.792307, 5.031135], [2.373225, 8.440734, 14.781387], [0.788469, 6.260238, 14.281491], [2.377151, 4.167662, 13.43645], [0.790632, 9.103131, 12.713477], [2.374877, 6.957608, 12.073892], [0.790309, 4.85036, 11.343354], [2.374733, 2.725587, 10.60598], [0.790333, 7.666932, 9.944802], [2.374709, 5.542159, 9.207428], [0.790477, 3.434911, 8.47689], [2.375032, 1.289388, 7.837305], [0.792751, 6.224857, 7.114332], [2.372869, 4.132281, 6.269291], [0.788825, 1.951785, 5.769395], [7.139009, 3.600212, 15.519647], [3.948428, 8.123897, 16.835357], [5.527279, 5.814654, 17.08991], [3.930226, 3.705088, 18.057112], [5.524651, 8.637612, 18.879548], [3.939276, 6.485884, 19.421484], [5.521071, 4.395196, 20.117152], [3.936671, 5.997324, 0.43363], [5.523676, 3.906635, 1.129298], [3.940251, 1.754907, 1.671234], [5.514626, 6.687431, 2.49367], [3.942879, 4.577866, 3.460872], [5.532828, 2.268622, 3.715425], [2.385809, 6.792307, 5.031135], [5.542025, 8.440734, 14.781387], [3.957269, 6.260238, 14.281491], [5.545951, 4.167662, 13.43645], [3.959432, 9.103131, 12.713477], [5.543677, 6.957608, 12.073892], [3.959109, 4.85036, 11.343354], [5.543533, 2.725587, 10.60598], [3.959133, 7.666932, 9.944802], [5.543509, 5.542159, 9.207428], [3.959277, 3.434911, 8.47689], [5.543832, 1.289388, 7.837305], [3.961551, 6.224857, 7.114332], [5.541669, 4.132281, 6.269291], [3.957625, 1.951785, 5.769395], [0.801409, 3.600212, 15.519647], [7.117228, 8.123897, 16.835357], [8.696079, 5.814654, 17.08991], [7.099026, 3.705088, 18.057112], [8.693451, 8.637612, 18.879548], [7.108076, 6.485884, 19.421484], [8.689871, 4.395196, 20.117152], [7.105471, 5.997324, 0.43363], [8.692476, 3.906635, 1.129298], [7.109051, 1.754907, 1.671234], [8.683426, 6.687431, 2.49367], [7.111679, 4.577866, 3.460872], [8.701628, 2.268622, 3.715425], [5.554609, 6.792307, 5.031135], [8.710825, 8.440734, 14.781387], [7.126069, 6.260238, 14.281491], [8.714751, 4.167662, 13.43645], [7.128232, 9.103131, 12.713477], [8.712477, 6.957608, 12.073892], [7.127909, 4.85036, 11.343354], [8.712333, 2.725587, 10.60598], [7.127933, 7.666932, 9.944802], [8.712309, 5.542159, 9.207428], [7.128077, 3.434911, 8.47689], [8.712632, 1.289388, 7.837305], [7.130351, 6.224857, 7.114332], [8.710469, 4.132281, 6.269291], [7.126425, 1.951785, 5.769395]]}, "relaxed_by_dft_angstrom": {"symbols": ["W", "W", "W", "W", "W", "W", "W", "W", "W", "W", "W", "W", "W", "W", "W", "W", "W", "W", "W", "W", "W", "W", "W", "W", "W", "W", "W", "W", "W", "W", "W", "W", "W", "W", "W", "W", "W", "W", "W", "W", "W", "W", "W", "W", "W", "W", "W", "W", "W", "W", "W", "W", "W", "W", "W", "W", "W", "W", "W", "W", "W", "W", "W", "W", "W", "W", "W", "W", "W", "W", "W", "W", "W", "W", "W", "W", "W", "W", "W", "W", "W", "W", "W", "W"], "cell": [[9.5064, 0.0, 0.0], [0.0, 7.085652, 0.0], [0.0, 3.306638, 20.520443]], "positions": [[3.996915, 3.588903, 15.539296], [0.775267, 8.171619, 16.817255], [2.34788, 5.810677, 17.122332], [0.736823, 3.701571, 18.064305], [2.341086, 8.6205, 18.886133], [0.757346, 6.487982, 19.422564], [2.335511, 4.38627, 20.125752], [0.751111, 6.006249, 0.42503], [2.341746, 3.904537, 1.128218], [0.756686, 1.772019, 1.664649], [2.321223, 6.690948, 2.486477], [0.76348, 4.581842, 3.42845], [2.359667, 2.2209, 3.733527], [8.750115, 6.803617, 5.011486], [2.380183, 8.383916, 14.762069], [0.794782, 6.221426, 14.262288], [2.389247, 4.145923, 13.441897], [0.799712, 9.100869, 12.711982], [2.382005, 6.95183, 12.055969], [0.797826, 4.84338, 11.342468], [2.383155, 2.723658, 10.603787], [0.798755, 7.668861, 9.946995], [2.382226, 5.549139, 9.208314], [0.797605, 3.440689, 8.494813], [2.384112, 1.29165, 7.8388], [0.804847, 6.246596, 7.108885], [2.379182, 4.171093, 6.288494], [0.795783, 2.008603, 5.788713], [7.165715, 3.588903, 15.539296], [3.944067, 8.171619, 16.817255], [5.51668, 5.810677, 17.122332], [3.905623, 3.701571, 18.064305], [5.509886, 8.6205, 18.886133], [3.926146, 6.487982, 19.422564], [5.504311, 4.38627, 20.125752], [3.919911, 6.006249, 0.42503], [5.510546, 3.904537, 1.128218], [3.925486, 1.772019, 1.664649], [5.490023, 6.690948, 2.486477], [3.93228, 4.581842, 3.42845], [5.528467, 2.2209, 3.733527], [2.412515, 6.803617, 5.011486], [5.548983, 8.383916, 14.762069], [3.963582, 6.221426, 14.262288], [5.558047, 4.145923, 13.441897], [3.968512, 9.100869, 12.711982], [5.550805, 6.95183, 12.055969], [3.966626, 4.84338, 11.342468], [5.551955, 2.723658, 10.603787], [3.967555, 7.668861, 9.946995], [5.551026, 5.549139, 9.208314], [3.966405, 3.440689, 8.494813], [5.552912, 1.29165, 7.8388], [3.973647, 6.246596, 7.108885], [5.547982, 4.171093, 6.288494], [3.964583, 2.008603, 5.788713], [0.828115, 3.588903, 15.539296], [7.112867, 8.171619, 16.817255], [8.68548, 5.810677, 17.122332], [7.074423, 3.701571, 18.064305], [8.678686, 8.6205, 18.886133], [7.094946, 6.487982, 19.422564], [8.673111, 4.38627, 20.125752], [7.088711, 6.006249, 0.42503], [8.679346, 3.904537, 1.128218], [7.094286, 1.772019, 1.664649], [8.658823, 6.690948, 2.486477], [7.10108, 4.581842, 3.42845], [8.697267, 2.2209, 3.733527], [5.581315, 6.803617, 5.011486], [8.717783, 8.383916, 14.762069], [7.132382, 6.221426, 14.262288], [8.726847, 4.145923, 13.441897], [7.137312, 9.100869, 12.711982], [8.719605, 6.95183, 12.055969], [7.135426, 4.84338, 11.342468], [8.720755, 2.723658, 10.603787], [7.136355, 7.668861, 9.946995], [8.719826, 5.549139, 9.208314], [7.135205, 3.440689, 8.494813], [8.721712, 1.29165, 7.8388], [7.142447, 6.246596, 7.108885], [8.716782, 4.171093, 6.288494], [7.133383, 2.008603, 5.788713]]}}, {"cell": "Σ5(210) tilt boundary with one Pd", "site": "in place of one W, 0.1 Å from site 4, 12 neighbours at 2.54–3.20 Å and the next at 4.06", "energy_from_the_grain_eV": -1.925, "k_mesh": [4, 5, 2], "energy_eV": -869937.2477803928, "stress_GPa": [[3.7738, -0.0278, -0.2458], [-0.0278, 5.3889, 0.6119], [-0.2458, 0.6119, -0.5409]], "total_site_moment_bohr_magnetons": 0.0, "start_made_by": "relaxation in the learned potential PET-OMat", "start_angstrom": {"symbols": ["W", "W", "W", "Pd", "W", "W", "W", "W", "W", "W", "W", "W", "W", "W", "W", "W", "W", "W", "W", "W", "W", "W", "W", "W", "W", "W", "W", "W", "W", "W", "W", "W", "W", "W", "W", "W", "W", "W", "W", "W", "W", "W", "W", "W", "W", "W", "W", "W", "W", "W", "W", "W", "W", "W", "W", "W", "W", "W", "W", "W", "W", "W", "W", "W", "W", "W", "W", "W", "W", "W", "W", "W", "W", "W", "W", "W", "W", "W", "W", "W", "W", "W", "W", "W"], "cell": [[9.5064, 0.0, 0.0], [0.0, 7.085652, 0.0], [0.0, 3.306638, 20.520443]], "positions": [[4.025509, 3.586914, 15.567368], [0.780647, 8.014722, 16.833907], [2.377533, 5.704834, 16.551535], [0.760333, 3.62286, 18.128904], [2.355625, 8.527829, 18.905878], [0.771851, 6.383977, 19.41295], [2.359667, 4.327245, 20.16938], [0.768207, 5.94553, 0.434556], [2.351474, 3.847206, 1.135657], [0.770218, 1.722469, 1.685153], [2.34468, 6.648807, 2.499013], [0.774393, 4.553266, 3.433079], [2.364404, 2.200133, 3.750502], [8.737086, 6.809753, 5.023359], [2.376073, 8.46031, 14.792404], [0.791351, 6.301344, 14.232727], [2.377751, 4.222288, 13.50873], [0.794126, 9.175552, 12.742971], [2.377297, 7.026281, 12.062629], [0.792556, 4.906544, 11.372184], [2.376301, 2.790702, 10.629084], [0.793465, 7.732511, 9.960137], [2.375684, 5.602814, 9.228286], [0.792169, 3.492796, 8.511812], [2.378098, 1.339155, 7.858071], [0.797148, 6.290587, 7.130411], [2.375106, 4.205661, 6.298131], [0.792004, 2.039689, 5.810493], [7.10446, 3.586914, 15.567368], [3.937824, 8.087113, 16.83574], [5.527593, 5.705085, 17.224904], [3.897229, 3.620371, 18.112694], [5.523418, 8.561481, 18.893061], [3.933072, 6.402823, 19.426496], [5.521407, 4.316552, 20.148838], [3.938249, 5.939296, 0.437257], [5.525051, 3.85152, 1.13728], [3.944312, 1.723227, 1.690578], [5.513533, 6.648978, 2.499738], [3.942967, 4.555123, 3.453233], [5.533847, 2.208286, 3.754047], [2.392883, 6.809753, 5.023359], [5.545204, 8.437434, 14.786928], [3.962814, 6.295984, 14.242435], [5.550348, 4.218115, 13.457485], [3.960286, 9.170961, 12.729895], [5.545369, 7.024211, 12.05655], [3.957842, 4.905683, 11.360488], [5.546665, 2.788388, 10.621481], [3.962334, 7.730672, 9.959034], [5.545756, 5.600938, 9.226282], [3.95988, 3.491462, 8.509615], [5.547326, 1.337794, 7.856567], [3.964987, 6.2894, 7.126667], [5.544551, 4.205296, 6.298582], [3.960368, 2.037848, 5.80982], [0.811785, 3.553658, 15.590188], [7.129869, 8.087113, 16.83574], [8.677652, 5.704834, 16.551535], [7.129836, 3.620371, 18.112694], [8.69121, 8.527829, 18.905878], [7.11703, 6.402823, 19.426496], [8.683146, 4.327245, 20.16938], [7.104564, 5.939296, 0.437257], [8.698627, 3.847206, 1.135657], [7.102523, 1.723227, 1.690578], [8.682385, 6.648807, 2.499013], [7.112218, 4.555123, 3.453233], [8.703289, 2.200133, 3.750502], [5.564985, 6.812127, 5.025548], [8.714334, 8.46031, 14.792404], [7.126287, 6.295984, 14.242435], [8.722945, 4.222288, 13.50873], [7.134366, 9.170961, 12.729895], [8.71344, 7.026281, 12.062629], [7.133669, 4.905683, 11.360488], [8.717028, 2.790702, 10.629084], [7.130995, 7.730672, 9.959034], [8.715827, 5.602814, 9.228286], [7.130857, 3.491462, 8.509615], [8.716553, 1.339155, 7.858071], [7.135708, 6.2894, 7.126667], [8.713996, 4.205661, 6.298131], [7.13004, 2.037848, 5.80982]]}, "relaxed_by_dft_angstrom": {"symbols": ["W", "W", "W", "Pd", "W", "W", "W", "W", "W", "W", "W", "W", "W", "W", "W", "W", "W", "W", "W", "W", "W", "W", "W", "W", "W", "W", "W", "W", "W", "W", "W", "W", "W", "W", "W", "W", "W", "W", "W", "W", "W", "W", "W", "W", "W", "W", "W", "W", "W", "W", "W", "W", "W", "W", "W", "W", "W", "W", "W", "W", "W", "W", "W", "W", "W", "W", "W", "W", "W", "W", "W", "W", "W", "W", "W", "W", "W", "W", "W", "W", "W", "W", "W", "W"], "cell": [[9.5064, 0.0, 0.0], [0.0, 7.085652, 0.0], [0.0, 3.306638, 20.520443]], "positions": [[4.003274, 3.582207, 15.562755], [0.779397, 7.927737, 16.843339], [2.395835, 5.669673, 16.462493], [0.764952, 3.63861, 18.117595], [2.345023, 8.528458, 18.901936], [0.759846, 6.377531, 19.445787], [2.346884, 4.32739, 20.165075], [0.752155, 5.943697, 0.432493], [2.334457, 3.837363, 1.136593], [0.755989, 1.700539, 1.69373], [2.31252, 6.63958, 2.496851], [0.763649, 4.544369, 3.417794], [2.36137, 2.199603, 3.75599], [8.777235, 6.819109, 5.018647], [2.371324, 8.490136, 14.790554], [0.793321, 6.317352, 14.231687], [2.369925, 4.227313, 13.494151], [0.797017, 9.172334, 12.733032], [2.382787, 7.029806, 12.063599], [0.799439, 4.916786, 11.36497], [2.384957, 2.796778, 10.626801], [0.801302, 7.737894, 9.957679], [2.384273, 5.611606, 9.224862], [0.801019, 3.50235, 8.512713], [2.388038, 1.349523, 7.859301], [0.814068, 6.299015, 7.131952], [2.384818, 4.215321, 6.29998], [0.80102, 2.052036, 5.813439], [7.12323, 3.582838, 15.552947], [3.927078, 8.084007, 16.855744], [5.522576, 5.693588, 17.227504], [3.921688, 3.596391, 18.131346], [5.512837, 8.546772, 18.907928], [3.925604, 6.39382, 19.435049], [5.507506, 4.309503, 20.166653], [3.920887, 5.929435, 0.450019], [5.510773, 3.84673, 1.150035], [3.927464, 1.707703, 1.697971], [5.48362, 6.639028, 2.511746], [3.933433, 4.536682, 3.460284], [5.529376, 2.213718, 3.760258], [2.430306, 6.816668, 5.020144], [5.546534, 8.469192, 14.799233], [3.962571, 6.327852, 14.252763], [5.551077, 4.232575, 13.468207], [3.965527, 9.171991, 12.733777], [5.550926, 7.026516, 12.065231], [3.96872, 4.915217, 11.362923], [5.553051, 2.796117, 10.627972], [3.970921, 7.737614, 9.961041], [5.553443, 5.608228, 9.222742], [3.969619, 3.502117, 8.507961], [5.558412, 1.349599, 7.859336], [3.982086, 6.30054, 7.131813], [5.552778, 4.215734, 6.291766], [3.970733, 2.047418, 5.809597], [0.799509, 3.516295, 15.576548], [7.132919, 8.074034, 16.855898], [8.678325, 5.675423, 16.469732], [7.074083, 3.589723, 18.124841], [8.688424, 8.531315, 18.896382], [7.103564, 6.391167, 19.43059], [8.668455, 4.326819, 20.156109], [7.091209, 5.928649, 0.446652], [8.685323, 3.837535, 1.132986], [7.092102, 1.706065, 1.695428], [8.656576, 6.639222, 2.495629], [7.101237, 4.53744, 3.456059], [8.69565, 2.200818, 3.754384], [5.601719, 6.823708, 5.032214], [8.720587, 8.488462, 14.793134], [7.131565, 6.32729, 14.251776], [8.731895, 4.227452, 13.491432], [7.135598, 9.170404, 12.731964], [8.720243, 7.02983, 12.063387], [7.135608, 4.915082, 11.362903], [8.721729, 2.796656, 10.626372], [7.137822, 7.737033, 9.960212], [8.723065, 5.611992, 9.224554], [7.138832, 3.502359, 8.508101], [8.72806, 1.349497, 7.859299], [7.153604, 6.300329, 7.130169], [8.720205, 4.216406, 6.300538], [7.138921, 2.048787, 5.80964]]}}, {"cell": "Σ5(210) tilt boundary with one Pd", "site": "in place of one W, 0.0 Å from site 1, 12 neighbours at 2.54–3.30 Å and the next at 4.00", "energy_from_the_grain_eV": -1.905, "k_mesh": [4, 5, 2], "energy_eV": -869937.2256362143, "stress_GPa": [[3.6259, 0.0289, -0.2861], [0.0289, 5.7924, 0.0086], [-0.2861, 0.0086, -0.0281]], "total_site_moment_bohr_magnetons": 0.0, "start_made_by": "relaxation in the learned potential PET-OMat", "start_angstrom": {"symbols": ["W", "W", "W", "W", "W", "W", "W", "W", "W", "W", "W", "W", "W", "W", "W", "W", "W", "W", "W", "W", "W", "W", "W", "W", "W", "W", "W", "W", "Pd", "W", "W", "W", "W", "W", "W", "W", "W", "W", "W", "W", "W", "W", "W", "W", "W", "W", "W", "W", "W", "W", "W", "W", "W", "W", "W", "W", "W", "W", "W", "W", "W", "W", "W", "W", "W", "W", "W", "W", "W", "W", "W", "W", "W", "W", "W", "W", "W", "W", "W", "W", "W", "W", "W", "W"], "cell": [[9.5064, 0.0, 0.0], [0.0, 7.085652, 0.0], [0.0, 3.306638, 20.520443]], "positions": [[4.005612, 3.564955, 15.539319], [0.771887, 8.144374, 16.819695], [2.358793, 5.772521, 17.117341], [0.779258, 3.680419, 18.076189], [2.354618, 8.598526, 18.886169], [0.770951, 6.468253, 19.420809], [2.352607, 4.369709, 20.139659], [0.767381, 5.990629, 0.426336], [2.356251, 3.890966, 1.130373], [0.769513, 1.760066, 1.669204], [2.344733, 6.681444, 2.491846], [0.774068, 4.578595, 3.430493], [2.365047, 2.217971, 3.73782], [8.734292, 6.808554, 5.014886], [2.376404, 8.402801, 14.775818], [0.788788, 6.231277, 14.267993], [2.381548, 4.171015, 13.473141], [0.793564, 9.121603, 12.724283], [2.376569, 6.976019, 12.065536], [0.798794, 4.865468, 11.349412], [2.377865, 2.744643, 10.620805], [0.793194, 7.689594, 9.954406], [2.376956, 5.567183, 9.217387], [0.79217, 3.459053, 8.502619], [2.378526, 1.309449, 7.849082], [0.796748, 6.263558, 7.118753], [2.375751, 4.185099, 6.294413], [0.791451, 2.021052, 5.796711], [7.149385, 3.575064, 15.543676], [3.958206, 8.144374, 16.819695], [5.532574, 5.801577, 17.103433], [3.910207, 3.680419, 18.076189], [5.523276, 8.606251, 18.884309], [3.94155, 6.468253, 19.420809], [5.528667, 4.368701, 20.116703], [3.937832, 5.990629, 0.426336], [5.525767, 3.89008, 1.127001], [3.939722, 1.760066, 1.669204], [5.514806, 6.682506, 2.485851], [3.943518, 4.578595, 3.430493], [5.533885, 2.218924, 3.738033], [2.396185, 6.809485, 5.017984], [5.55273, 8.387156, 14.768352], [3.962713, 6.231277, 14.267993], [5.545901, 4.172593, 13.448754], [3.963488, 9.121603, 12.724283], [5.546633, 6.972152, 12.068714], [3.955118, 4.865468, 11.349412], [5.546164, 2.744514, 10.616493], [3.962536, 7.689594, 9.954406], [5.546541, 5.567232, 9.22179], [3.960967, 3.459053, 8.502619], [5.54774, 1.30816, 7.848142], [3.966347, 6.263558, 7.118753], [5.545049, 4.185774, 6.295527], [3.961356, 2.021052, 5.796711], [0.786758, 3.564955, 15.539319], [7.118247, 8.084268, 16.825025], [8.691411, 5.801577, 17.103433], [7.097933, 3.658033, 18.077007], [8.692359, 8.606251, 18.884309], [7.109451, 6.467296, 19.42718], [8.682946, 4.368701, 20.116703], [7.105807, 5.992901, 0.422763], [8.693135, 3.89008, 1.127001], [7.107818, 1.759917, 1.669721], [8.681059, 6.682506, 2.485851], [7.111993, 4.57748, 3.430025], [8.702608, 2.218924, 3.738033], [5.564477, 6.808554, 5.014886], [8.706477, 8.387156, 14.768352], [7.128951, 6.211954, 14.265604], [8.723595, 4.172593, 13.448754], [7.131726, 9.126861, 12.729469], [8.712905, 6.972152, 12.068714], [7.130156, 4.861417, 11.357148], [8.715966, 2.744514, 10.616493], [7.131065, 7.690508, 9.961314], [8.71377, 5.567232, 9.22179], [7.129769, 3.457755, 8.504263], [8.715711, 1.30816, 7.848142], [7.134748, 6.264192, 7.119714], [8.712853, 4.185774, 6.295527], [7.129604, 2.020842, 5.795978]]}, "relaxed_by_dft_angstrom": {"symbols": ["W", "W", "W", "W", "W", "W", "W", "W", "W", "W", "W", "W", "W", "W", "W", "W", "W", "W", "W", "W", "W", "W", "W", "W", "W", "W", "W", "W", "Pd", "W", "W", "W", "W", "W", "W", "W", "W", "W", "W", "W", "W", "W", "W", "W", "W", "W", "W", "W", "W", "W", "W", "W", "W", "W", "W", "W", "W", "W", "W", "W", "W", "W", "W", "W", "W", "W", "W", "W", "W", "W", "W", "W", "W", "W", "W", "W", "W", "W", "W", "W", "W", "W", "W", "W"], "cell": [[9.5064, 0.0, 0.0], [0.0, 7.085652, 0.0], [0.0, 3.306638, 20.520443]], "positions": [[4.002604, 3.575746, 15.51117], [0.7465, 8.130972, 16.824448], [2.333433, 5.789299, 17.123218], [0.711064, 3.672545, 18.078488], [2.316872, 8.594492, 18.882854], [0.73288, 6.463497, 19.427836], [2.306289, 4.360496, 20.134505], [0.718076, 5.977998, 0.425353], [2.314476, 3.881749, 1.133344], [0.727346, 1.746002, 1.66979], [2.26222, 6.673315, 2.493463], [0.746242, 4.56256, 3.429439], [2.353009, 2.215993, 3.739204], [8.837424, 6.806654, 5.003261], [2.395449, 8.406978, 14.77093], [0.804589, 6.235478, 14.283254], [2.406701, 4.171318, 13.435035], [0.813937, 9.125887, 12.727967], [2.399012, 6.985306, 12.061322], [0.816504, 4.874601, 11.351231], [2.4026, 2.749032, 10.613496], [0.819308, 7.696645, 9.954937], [2.401728, 5.575366, 9.214935], [0.81907, 3.468751, 8.501575], [2.409646, 1.31595, 7.851815], [0.839746, 6.271331, 7.122183], [2.397367, 4.191029, 6.298934], [0.818059, 2.026288, 5.800528], [7.131968, 3.596604, 15.53208], [3.957155, 8.143409, 16.825617], [5.498933, 5.790774, 17.127537], [3.862211, 3.673791, 18.0544], [5.493056, 8.598185, 18.889617], [3.901656, 6.4632, 19.422228], [5.484829, 4.361188, 20.108361], [3.887334, 5.981407, 0.421247], [5.481605, 3.878427, 1.131334], [3.893781, 1.745733, 1.667774], [5.437078, 6.670471, 2.487333], [3.913902, 4.564726, 3.426657], [5.519431, 2.214523, 3.741676], [2.481734, 6.811507, 5.010497], [5.563875, 8.421502, 14.775134], [3.971931, 6.237463, 14.269189], [5.565762, 4.180952, 13.430069], [3.986183, 9.123157, 12.718295], [5.574634, 6.980488, 12.072955], [3.983458, 4.874283, 11.344339], [5.575072, 2.749599, 10.612552], [3.990029, 7.695211, 9.950478], [5.574942, 5.575267, 9.218982], [3.987789, 3.468702, 8.499165], [5.57994, 1.314262, 7.847033], [4.008281, 6.270258, 7.119249], [5.567909, 4.194176, 6.293246], [3.985001, 2.02702, 5.800124], [0.920994, 3.566943, 15.539935], [7.102886, 8.010993, 16.833203], [8.664356, 5.796095, 17.119946], [7.061715, 3.630471, 18.074106], [8.649929, 8.593554, 18.886773], [7.070798, 6.452564, 19.443787], [8.632857, 4.360052, 20.11434], [7.056217, 5.979305, 0.432753], [8.65074, 3.876294, 1.130423], [7.063439, 1.744447, 1.676365], [8.599701, 6.669172, 2.48643], [7.082525, 4.559926, 3.437012], [8.692082, 2.213928, 3.741739], [5.636685, 6.813417, 5.007164], [8.713682, 8.43632, 14.784673], [7.146536, 6.236121, 14.260512], [8.752256, 4.180466, 13.463925], [7.153108, 9.134876, 12.730651], [8.733176, 6.981742, 12.08054], [7.156637, 4.866478, 11.356139], [8.740544, 2.751574, 10.618887], [7.158832, 7.695859, 9.962866], [8.739059, 5.576155, 9.221415], [7.157879, 3.464881, 8.500047], [8.747973, 1.31507, 7.847719], [7.178198, 6.271948, 7.114446], [8.736116, 4.195358, 6.291727], [7.154952, 2.025893, 5.795478]]}}, {"cell": "Σ5(210) tilt boundary with one Pd", "site": "in place of one W, 0.3 Å from site 10, with like sites only 2.83 Å apart, 14 neighbours at 2.72–3.42 Å and the next at 4.25", "energy_from_the_grain_eV": -1.558, "k_mesh": [4, 5, 2], "energy_eV": -869936.8806963274, "stress_GPa": [[4.1707, -0.0491, -0.5723], [-0.0491, 4.8898, 0.3495], [-0.5723, 0.3495, -0.3508]], "total_site_moment_bohr_magnetons": 0.0, "start_made_by": "relaxation in the learned potential PET-OMat", "start_angstrom": {"symbols": ["W", "W", "W", "W", "W", "Pd", "W", "W", "W", "W", "W", "W", "W", "W", "W", "W", "W", "W", "W", "W", "W", "W", "W", "W", "W", "W", "W", "W", "W", "W", "W", "W", "W", "W", "W", "W", "W", "W", "W", "W", "W", "W", "W", "W", "W", "W", "W", "W", "W", "W", "W", "W", "W", "W", "W", "W", "W", "W", "W", "W", "W", "W", "W", "W", "W", "W", "W", "W", "W", "W", "W", "W", "W", "W", "W", "W", "W", "W", "W", "W", "W", "W", "W", "W"], "cell": [[9.5064, 0.0, 0.0], [0.0, 7.085652, 0.0], [0.0, 3.306638, 20.520443]], "positions": [[4.009563, 3.559295, 15.573794], [0.780647, 8.058885, 16.849582], [2.376113, 5.62288, 16.527353], [0.760333, 3.651179, 18.136304], [2.345593, 8.606205, 18.930302], [0.771851, 6.337834, 19.160306], [2.366962, 4.337013, 20.167732], [0.768207, 5.979321, 0.469064], [2.338223, 3.880032, 1.12246], [0.770218, 1.766113, 1.66505], [2.356706, 6.673156, 2.510937], [0.774393, 4.579097, 3.456474], [2.362287, 2.224408, 3.742146], [8.741675, 6.817338, 5.032828], [2.369886, 8.422539, 14.794811], [0.791351, 6.270676, 14.232322], [2.384981, 4.19401, 13.493193], [0.794126, 9.147334, 12.737758], [2.379433, 7.002389, 12.06313], [0.792556, 4.883955, 11.372121], [2.377792, 2.768659, 10.628512], [0.793465, 7.713072, 9.960215], [2.376178, 5.585935, 9.230102], [0.792169, 3.477233, 8.513231], [2.378311, 1.327346, 7.857013], [0.797148, 6.279217, 7.133452], [2.376163, 4.197738, 6.301661], [0.792004, 2.035268, 5.805165], [7.120406, 3.559295, 15.573794], [3.907124, 8.099462, 16.867125], [5.527593, 5.765466, 17.20329], [3.918494, 3.667757, 18.114068], [5.523418, 8.585074, 18.900504], [3.915139, 6.45334, 19.441541], [5.521407, 4.359003, 20.150728], [3.942368, 5.971292, 0.444843], [5.525051, 3.875771, 1.142041], [3.938679, 1.753128, 1.681407], [5.513533, 6.673079, 2.503623], [3.947402, 4.57271, 3.46042], [5.533847, 2.221931, 3.748696], [2.388294, 6.817338, 5.032828], [5.545204, 8.406429, 14.811166], [3.966774, 6.270035, 14.255538], [5.550348, 4.189188, 13.466362], [3.964802, 9.14245, 12.73712], [5.545369, 7.000553, 12.063199], [3.959043, 4.88373, 11.364708], [5.546665, 2.767143, 10.627509], [3.963131, 7.711616, 9.960814], [5.545756, 5.584445, 9.228258], [3.960615, 3.476369, 8.512416], [5.547326, 1.327419, 7.855962], [3.965512, 6.279569, 7.130877], [5.544551, 4.198273, 6.300141], [3.958742, 2.033105, 5.805043], [0.811785, 3.532036, 15.587671], [7.160569, 8.099462, 16.867125], [8.679072, 5.62288, 16.527353], [7.108571, 3.667757, 18.114068], [8.701242, 8.606205, 18.930302], [7.134962, 6.45334, 19.441541], [8.675851, 4.337013, 20.167732], [7.100445, 5.971292, 0.444843], [8.711878, 3.880032, 1.12246], [7.108156, 1.753128, 1.681407], [8.670359, 6.673156, 2.510937], [7.107783, 4.57271, 3.46042], [8.705406, 2.224408, 3.742146], [5.564985, 6.819528, 5.030783], [8.720521, 8.422539, 14.794811], [7.122327, 6.270035, 14.255538], [8.715714, 4.19401, 13.493193], [7.129849, 9.14245, 12.73712], [8.711304, 7.002389, 12.06313], [7.132468, 4.88373, 11.364708], [8.715537, 2.768659, 10.628512], [7.130198, 7.711616, 9.960814], [8.715333, 5.585935, 9.230102], [7.130122, 3.476369, 8.512416], [8.71634, 1.327346, 7.857013], [7.135183, 6.279569, 7.130877], [8.712939, 4.197738, 6.301661], [7.131665, 2.033105, 5.805043]]}, "relaxed_by_dft_angstrom": {"symbols": ["W", "W", "W", "W", "W", "Pd", "W", "W", "W", "W", "W", "W", "W", "W", "W", "W", "W", "W", "W", "W", "W", "W", "W", "W", "W", "W", "W", "W", "W", "W", "W", "W", "W", "W", "W", "W", "W", "W", "W", "W", "W", "W", "W", "W", "W", "W", "W", "W", "W", "W", "W", "W", "W", "W", "W", "W", "W", "W", "W", "W", "W", "W", "W", "W", "W", "W", "W", "W", "W", "W", "W", "W", "W", "W", "W", "W", "W", "W", "W", "W", "W", "W", "W", "W"], "cell": [[9.5064, 0.0, 0.0], [0.0, 7.085652, 0.0], [0.0, 3.306638, 20.520443]], "positions": [[4.021059, 3.559029, 15.570706], [0.763148, 7.985871, 16.872437], [2.397445, 5.609802, 16.440714], [0.699932, 3.622753, 18.143853], [2.299747, 8.591794, 18.921065], [0.711373, 6.329609, 19.227675], [2.308221, 4.326465, 20.156645], [0.697462, 5.952094, 0.468427], [2.272565, 3.860203, 1.117314], [0.706812, 1.740447, 1.658022], [2.23854, 6.657437, 2.514865], [0.743365, 4.545128, 3.453658], [2.340497, 2.226047, 3.745652], [8.867653, 6.811853, 5.01518], [2.382951, 8.467518, 14.802178], [0.808037, 6.30609, 14.239738], [2.401853, 4.208991, 13.476946], [0.818957, 9.152973, 12.736634], [2.407916, 7.018724, 12.06798], [0.82541, 4.902224, 11.366901], [2.411542, 2.78326, 10.626106], [0.829708, 7.72726, 9.959529], [2.411736, 5.601173, 9.228198], [0.829466, 3.492667, 8.513231], [2.422631, 1.34205, 7.858676], [0.858756, 6.295112, 7.134664], [2.406297, 4.21318, 6.297768], [0.826704, 2.044373, 5.808767], [7.170966, 3.558908, 15.55557], [3.900778, 8.087141, 16.884607], [5.503299, 5.731525, 17.22312], [3.861302, 3.647841, 18.129209], [5.474466, 8.56552, 18.911765], [3.872918, 6.431635, 19.44648], [5.459181, 4.338249, 20.160127], [3.870863, 5.948701, 0.453905], [5.462885, 3.858079, 1.152281], [3.874557, 1.725725, 1.690082], [5.397488, 6.65303, 2.513504], [3.913052, 4.546882, 3.471011], [5.512927, 2.218609, 3.751021], [2.51552, 6.818463, 5.022784], [5.559809, 8.448138, 14.81934], [3.978346, 6.312885, 14.257809], [5.573345, 4.216839, 13.480506], [3.988474, 9.155556, 12.740343], [5.573833, 7.015856, 12.071343], [3.992138, 4.902268, 11.365345], [5.579842, 2.785061, 10.6322], [3.999703, 7.726778, 9.96258], [5.579969, 5.599283, 9.223872], [3.998588, 3.49274, 8.509585], [5.592271, 1.343569, 7.856011], [4.028434, 6.294183, 7.132858], [5.57489, 4.213091, 6.297559], [3.994963, 2.041337, 5.808826], [0.832032, 3.525764, 15.573974], [7.130421, 8.069171, 16.886018], [8.673147, 5.611481, 16.454875], [7.033374, 3.634656, 18.120896], [8.65388, 8.590734, 18.917873], [7.077584, 6.423302, 19.43913], [8.610601, 4.319209, 20.152864], [7.033252, 5.944779, 0.45264], [8.643397, 3.859383, 1.114122], [7.0473, 1.723521, 1.687981], [8.562447, 6.647614, 2.513396], [7.076555, 4.546268, 3.467189], [8.691061, 2.220738, 3.744957], [5.695573, 6.822417, 5.014502], [8.737029, 8.467771, 14.806909], [7.147414, 6.310858, 14.259679], [8.745188, 4.210445, 13.473264], [7.156529, 9.154131, 12.73815], [8.741299, 7.019433, 12.066655], [7.162521, 4.902677, 11.366507], [8.748747, 2.783625, 10.624951], [7.166035, 7.725932, 9.961317], [8.74883, 5.60172, 9.225825], [7.166604, 3.49287, 8.510095], [8.761068, 1.341269, 7.857508], [7.196184, 6.293572, 7.132313], [8.745889, 4.213213, 6.296953], [7.166942, 2.042964, 5.80705]]}}], "run_times": ["r²SCAN equation of state in the DFT code (1 atoms): 12 s on 16 vCPUs (Intel Xeon).", "vibrations with the learned potential PET-OMat (128 atoms): 84 s on 16 vCPUs (AMD EPYC).", "search for sites, and vibrations, with the learned potential PET-OMat, 4 runs (84 to 128 atoms): 129 to 247 s each on 16 vCPUs (AMD EPYC, Intel Xeon).", "r²SCAN relaxation, 10 runs (84 to 128 atoms): 60 to 2,795 s each on 16 vCPUs (AMD EPYC, Intel Xeon).", "search for the boundary's structure with the learned potential PET-OMat, 3 runs (84 to 108 atoms): 39 to 58 s each on 16 vCPUs (AMD EPYC, Intel Xeon).", "r²SCAN relaxation, 5 runs (96 to 97 atoms): 114 to 345 s each on 60 vCPUs (AMD EPYC)."]}